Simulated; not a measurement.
{"series": "Added H atoms in amorphous oxides with In:Ga:M = 1:1:1", "what_changes": "the cation M, with the O that keeps every cation fully oxidised, and the cells' size and rate of cooling where the members' names differ in them. Size alone can do as much as a cation, since In-rich cells of 60 metal atoms quenched 2 to 3% denser than those of 72. Films of In, Ga and Zn alone, but for In₂O₃ in its smaller cells, were quenched by another version of the learned potential", "about": "These values are gathered from the members' own records, and the series may have further members that aren't given here. A pair of members is compared in the methods that have both. The methods disagree on it if two put it in opposite orders, each by more than any stated margin, and it's otherwise too close to tell if one is within that margin. Signs are counted likewise. A percentage is null where the mean size is within the margin. Agreement between methods doesn't show that they're right.", "quantities": [{"quantity": "the share of sites that aren't at charge +1 with the Fermi level at the conduction edge, before any hop, in %", "methods_and_checks": [{"for": ["In:Ga:Mg = 1:1:1, in cells of 154 atoms, cooled at 30 K/ps", "In:Ga:Sn = 1:1:1, in cells of 152 atoms, cooled at 30 K/ps"], "about": "Plane-wave PAW DFT, in periodic amorphous cells of 52 to 72 metal atoms that a learned potential quenched and r²SCAN relaxed. r²SCAN found the structures, and the hybrids are single points there. DD-PBE0 has 1/ε∞ of exact exchange, and HISS is a double range-separated hybrid. \"HSE06, relaxed\" is no single point, but has each structure converged again in HSE06. At each charge DFT relaxed starting structures about the site, and for a full shell that stayed there a learned potential proposed more. The lowest form at the site was taken, which needn't be the lowest in the cell. Where hops were searched, it then settled, step by step, into any lower minimum that it reaches with its electrons kept, either over less than 0.2 eV or, if that minimum is no hop away, by a way no higher than its lowest hop. Values are for the settled form unless they say otherwise. H was searched throughout one sphere, of radius 3.5 Å about an O, so its forms lie at different places. At +1 it's a hydroxyl. At −1 it was searched as H⁻ on metal, and separately as a hydroxyl beside two electrons that metals trap within 4.2 Å of the H, and a level takes the lower of those in each method unless it says otherwise. That second search mostly began by drawing two metals together as the O between them made way, or by making room for a lone pair on any Sn, Sb or Ge. It had no learned potential, hops or settling, so how fast its form arises is unknown, and charge 0 wasn't started from it. A formation energy has the Fermi level at the conduction edge, counts O from ½O₂ and H from ½H₂ at rest, and has Kumagai and Oba's correction for a charge's images. A level (q/q′) is the Fermi level at which those charges tie. Levels are counted from the same method's conduction edge in the perfect cell, with its atoms at rest, so a negative one is in the gap and a positive one in the band. A site that traps nothing in r²SCAN counts as a donor in the hybrids too, in which no search was made. A random sample of defects was repeated, across some tens of amorphous oxides of In or Sn with various other cations. From each method's conduction edge, 136 levels lay on average 0.53 eV higher in r²SCAN than in the RPA with G₀W₀'s edge, and 0.38 higher in HSE06 (20 and 14% of G₀W₀'s gap). DD-PBE0's and HISS's differed from the RPA's by 2 and 4% of it (root mean squares), though their gaps are 19 and 23% wider. None of those was a one-electron level, or that of a hydroxyl's own search. Shallow forms may ionise in a larger cell. Nothing that this method gives for defects in this film has been checked against measurements. Against six measured amorphous oxides with Sn or Mg, HSE06's gaps were on average 31% too narrow, and HISS's and DD-PBE0's 12 and 15% off (root mean squares). What follows is of the same method in oxides of In, Ga and Zn alone. We found no measured thermodynamic level or formation energy of this defect in an amorphous film, so those and their trends with composition are unchecked. r²SCAN and HSE06 make H a shallow donor in crystalline ZnO, In₂O₃ and β-Ga₂O₃, as H or muonium is observed to be, while DD-PBE0 and HISS put its (+1/−1) level 0.3 eV under β-Ga₂O₃'s conduction edge. In dense amorphous InGaZnO₄ each method makes the lowest H⁺ stabler than the lowest H⁻ up to the conduction edge, in all eight cells, and in HSE06 no neutral atom was stable at any of 58 sites, as measured carriers and muons imply. A hydroxyl beside two trapped electrons, which was searched after that check, is stabler than the cell's lowest H⁺ at the edge in one of them in DD-PBE0 and HISS, and in none in r²SCAN or HSE06. With no bar set, H⁻'s filled level there (at the 50 or so sites where it stood out from the valence band) was on average 27% shallower in HSE06 than a measured state that grows with H but may be OH's, and 3 to 6% deeper in HISS and DD-PBE0. Five of hydrogen's harmonic wavenumbers in crystalline ZnO and In₂O₃ were 5.3% from measured ones in r²SCAN (root mean square, with the stretches' anharmonicity taken out), which just misses our bar of 5%. HSE06's gap of amorphous InGaZnO₄ is 21% under measured ones, and DD-PBE0's and HISS's are 8 to 9% over."}, {"for": ["In:Ga:Zn = 1:1:1, in cells of 168 atoms, cooled at 10 K/ps"], "about": "Plane-wave PAW DFT, in periodic amorphous cells of about 72 metal atoms that a learned potential quenched and r²SCAN relaxed. r²SCAN found the structures, and the hybrids are single points there. DD-PBE0 has 1/ε∞ of exact exchange, and HISS is a double range-separated hybrid. \"HSE06, relaxed\" is no single point, but has each structure converged again in HSE06. At each charge DFT relaxed starting structures about the site, and for a full shell that stayed there a learned potential proposed more. The lowest form at the site was taken, which needn't be the lowest in the cell. Where hops were searched, it then settled, step by step, into any lower minimum that it reaches with its electrons kept, either over less than 0.2 eV or, if that minimum is no hop away, by a way no higher than its lowest hop. Values are for the settled form unless they say otherwise. H was searched throughout one sphere, of radius 3.5 Å about an O, so its forms lie at different places. At +1 it's a hydroxyl. At −1 it was searched as H⁻ on metal, and separately as a hydroxyl beside two electrons that metals trap within 4.2 Å of the H, and a level takes the lower of those in each method unless it says otherwise. That second search mostly began by drawing two metals together as the O between them made way. It had no learned potential, hops or settling, so how fast its form arises is unknown, and charge 0 wasn't started from it. A formation energy has the Fermi level at the conduction edge, counts O from ½O₂ and H from ½H₂ at rest, and has Kumagai and Oba's correction for a charge's images. A level (q/q′) is the Fermi level at which those charges tie. Levels are counted from the same method's conduction edge in the perfect cell, with its atoms at rest, so a negative one is in the gap and a positive one in the band. A site that traps nothing in r²SCAN counts as a donor in the hybrids too, in which no search was made. From each method's conduction edge, 29 levels lay on average 0.57 eV higher in r²SCAN than in the RPA with G₀W₀'s edge, and 0.40 higher in HSE06 (19 and 14% of G₀W₀'s gap). DD-PBE0's and HISS's differed from the RPA's by 2 and 5% of it (root mean squares), though their gaps are 17% wider. In a larger sample r²SCAN's offset from the RPA was about 60% greater in Ga₂O₃ than in In-rich films, and HSE06's 35% (from seven and eight levels), so both probably understate a fall in levels with Ga. Shallow forms may ionise in a larger cell, and are commonest in films with little Ga. We found no measured thermodynamic level or formation energy of this defect in an amorphous film, so those and their trends with composition are unchecked. r²SCAN and HSE06 make H a shallow donor in crystalline ZnO, In₂O₃ and β-Ga₂O₃, as H or muonium is observed to be, while DD-PBE0 and HISS put its (+1/−1) level 0.3 eV under β-Ga₂O₃'s conduction edge. In dense amorphous InGaZnO₄ each method makes the lowest H⁺ stabler than the lowest H⁻ up to the conduction edge, in all eight cells, and in HSE06 no neutral atom was stable at any of 58 sites, as measured carriers and muons imply. A hydroxyl beside two trapped electrons, which was searched after that check, is stabler than the cell's lowest H⁺ at the edge in one of them in DD-PBE0 and HISS, and in none in r²SCAN or HSE06. With no bar set, H⁻'s filled level there (at the 50 or so sites where it stood out from the valence band) was on average 27% shallower in HSE06 than a measured state that grows with H but may be OH's, and 3 to 6% deeper in HISS and DD-PBE0. Five of hydrogen's harmonic wavenumbers in crystalline ZnO and In₂O₃ were 5.3% from measured ones in r²SCAN (root mean square, with the stretches' anharmonicity taken out), which just misses our bar of 5%. HSE06's gap of amorphous InGaZnO₄ is 21% under measured ones, and DD-PBE0's and HISS's are 8 to 9% over."}], "members": [{"member": "In:Ga:Mg = 1:1:1, in cells of 154 atoms, cooled at 30 K/ps", "note": "Of 18 sites.", "r²SCAN": 0.0, "HSE06": 11.0, "DD-PBE0": 89.0, "HISS": 61.0}, {"member": "In:Ga:Zn = 1:1:1, in cells of 168 atoms, cooled at 10 K/ps", "note": "Of 64 sites.", "r²SCAN": 0.0, "HSE06": 0.0, "DD-PBE0": 11.0, "HISS": 6.0}, {"member": "In:Ga:Sn = 1:1:1, in cells of 152 atoms, cooled at 30 K/ps", "note": "Of 12 sites.", "r²SCAN": 0.0, "HSE06": 0.0, "DD-PBE0": 17.0, "HISS": 8.0}], "agreement": {"margin": 20.0, "all methods": {"on_each_member's_sign": {"agree": 0, "disagree": 0, "too_close_to_tell": 3}, "on_each_pair's_order": {"agree": 0, "disagree": 0, "too_close_to_tell": 3}}, "HSE06 against r²SCAN": {"on_each_member's_sign": {"agree": 0, "disagree": 0, "too_close_to_tell": 3}, "on_each_pair's_order": {"agree": 0, "disagree": 0, "too_close_to_tell": 3}, "mean_difference": 3.67, "mean_absolute_difference_as_percent_of_the_mean_size": null, "mean_absolute_difference_in_changes_between_members_as_percent_of_their_mean_size": null}, "DD-PBE0 against r²SCAN": {"on_each_member's_sign": {"agree": 0, "disagree": 0, "too_close_to_tell": 3}, "on_each_pair's_order": {"agree": 0, "disagree": 0, "too_close_to_tell": 3}, "mean_difference": 39.0, "mean_absolute_difference_as_percent_of_the_mean_size": null, "mean_absolute_difference_in_changes_between_members_as_percent_of_their_mean_size": null}, "HISS against r²SCAN": {"on_each_member's_sign": {"agree": 0, "disagree": 0, "too_close_to_tell": 3}, "on_each_pair's_order": {"agree": 0, "disagree": 0, "too_close_to_tell": 3}, "mean_difference": 25.0, "mean_absolute_difference_as_percent_of_the_mean_size": null, "mean_absolute_difference_in_changes_between_members_as_percent_of_their_mean_size": null}}}, {"quantity": "the mean over sites of the level (+1/−1) from the conduction edge, in eV", "methods_and_checks": [{"for": ["In:Ga:Mg = 1:1:1, in cells of 154 atoms, cooled at 30 K/ps", "In:Ga:Sn = 1:1:1, in cells of 152 atoms, cooled at 30 K/ps"], "about": "Plane-wave PAW DFT, in periodic amorphous cells of 52 to 72 metal atoms that a learned potential quenched and r²SCAN relaxed. r²SCAN found the structures, and the hybrids are single points there. DD-PBE0 has 1/ε∞ of exact exchange, and HISS is a double range-separated hybrid. \"HSE06, relaxed\" is no single point, but has each structure converged again in HSE06. At each charge DFT relaxed starting structures about the site, and for a full shell that stayed there a learned potential proposed more. The lowest form at the site was taken, which needn't be the lowest in the cell. Where hops were searched, it then settled, step by step, into any lower minimum that it reaches with its electrons kept, either over less than 0.2 eV or, if that minimum is no hop away, by a way no higher than its lowest hop. Values are for the settled form unless they say otherwise. H was searched throughout one sphere, of radius 3.5 Å about an O, so its forms lie at different places. At +1 it's a hydroxyl. At −1 it was searched as H⁻ on metal, and separately as a hydroxyl beside two electrons that metals trap within 4.2 Å of the H, and a level takes the lower of those in each method unless it says otherwise. That second search mostly began by drawing two metals together as the O between them made way, or by making room for a lone pair on any Sn, Sb or Ge. It had no learned potential, hops or settling, so how fast its form arises is unknown, and charge 0 wasn't started from it. A formation energy has the Fermi level at the conduction edge, counts O from ½O₂ and H from ½H₂ at rest, and has Kumagai and Oba's correction for a charge's images. A level (q/q′) is the Fermi level at which those charges tie. Levels are counted from the same method's conduction edge in the perfect cell, with its atoms at rest, so a negative one is in the gap and a positive one in the band. A site that has no such form, as one that traps nothing, has no value. Two sites of a cell that give the same values, as where they lead to one form, count once. The methods share their sites, so they can agree on a difference that is only the sites' scatter, and the margin is only about one standard error of a difference. A random sample of defects was repeated, across some tens of amorphous oxides of In or Sn with various other cations. From each method's conduction edge, 136 levels lay on average 0.53 eV higher in r²SCAN than in the RPA with G₀W₀'s edge, and 0.38 higher in HSE06 (20 and 14% of G₀W₀'s gap). DD-PBE0's and HISS's differed from the RPA's by 2 and 4% of it (root mean squares), though their gaps are 19 and 23% wider. None of those was a one-electron level, or that of a hydroxyl's own search. Shallow forms may ionise in a larger cell. Nothing that this method gives for defects in this film has been checked against measurements. Against six measured amorphous oxides with Sn or Mg, HSE06's gaps were on average 31% too narrow, and HISS's and DD-PBE0's 12 and 15% off (root mean squares). What follows is of the same method in oxides of In, Ga and Zn alone. We found no measured thermodynamic level or formation energy of this defect in an amorphous film, so those and their trends with composition are unchecked. r²SCAN and HSE06 make H a shallow donor in crystalline ZnO, In₂O₃ and β-Ga₂O₃, as H or muonium is observed to be, while DD-PBE0 and HISS put its (+1/−1) level 0.3 eV under β-Ga₂O₃'s conduction edge. In dense amorphous InGaZnO₄ each method makes the lowest H⁺ stabler than the lowest H⁻ up to the conduction edge, in all eight cells, and in HSE06 no neutral atom was stable at any of 58 sites, as measured carriers and muons imply. A hydroxyl beside two trapped electrons, which was searched after that check, is stabler than the cell's lowest H⁺ at the edge in one of them in DD-PBE0 and HISS, and in none in r²SCAN or HSE06. With no bar set, H⁻'s filled level there (at the 50 or so sites where it stood out from the valence band) was on average 27% shallower in HSE06 than a measured state that grows with H but may be OH's, and 3 to 6% deeper in HISS and DD-PBE0. Five of hydrogen's harmonic wavenumbers in crystalline ZnO and In₂O₃ were 5.3% from measured ones in r²SCAN (root mean square, with the stretches' anharmonicity taken out), which just misses our bar of 5%. HSE06's gap of amorphous InGaZnO₄ is 21% under measured ones, and DD-PBE0's and HISS's are 8 to 9% over."}, {"for": ["In:Ga:Zn = 1:1:1, in cells of 168 atoms, cooled at 10 K/ps"], "about": "Plane-wave PAW DFT, in periodic amorphous cells of about 72 metal atoms that a learned potential quenched and r²SCAN relaxed. r²SCAN found the structures, and the hybrids are single points there. DD-PBE0 has 1/ε∞ of exact exchange, and HISS is a double range-separated hybrid. \"HSE06, relaxed\" is no single point, but has each structure converged again in HSE06. At each charge DFT relaxed starting structures about the site, and for a full shell that stayed there a learned potential proposed more. The lowest form at the site was taken, which needn't be the lowest in the cell. Where hops were searched, it then settled, step by step, into any lower minimum that it reaches with its electrons kept, either over less than 0.2 eV or, if that minimum is no hop away, by a way no higher than its lowest hop. Values are for the settled form unless they say otherwise. H was searched throughout one sphere, of radius 3.5 Å about an O, so its forms lie at different places. At +1 it's a hydroxyl. At −1 it was searched as H⁻ on metal, and separately as a hydroxyl beside two electrons that metals trap within 4.2 Å of the H, and a level takes the lower of those in each method unless it says otherwise. That second search mostly began by drawing two metals together as the O between them made way. It had no learned potential, hops or settling, so how fast its form arises is unknown, and charge 0 wasn't started from it. A formation energy has the Fermi level at the conduction edge, counts O from ½O₂ and H from ½H₂ at rest, and has Kumagai and Oba's correction for a charge's images. A level (q/q′) is the Fermi level at which those charges tie. Levels are counted from the same method's conduction edge in the perfect cell, with its atoms at rest, so a negative one is in the gap and a positive one in the band. A site that has no such form, as one that traps nothing, has no value. Two sites of a cell that give the same values, as where they lead to one form, count once. The methods share their sites, so they can agree on a difference that is only the sites' scatter, and the margin is only about one standard error of a difference. From each method's conduction edge, 29 levels lay on average 0.57 eV higher in r²SCAN than in the RPA with G₀W₀'s edge, and 0.40 higher in HSE06 (19 and 14% of G₀W₀'s gap). DD-PBE0's and HISS's differed from the RPA's by 2 and 5% of it (root mean squares), though their gaps are 17% wider. In a larger sample r²SCAN's offset from the RPA was about 60% greater in Ga₂O₃ than in In-rich films, and HSE06's 35% (from seven and eight levels), so both probably understate a fall in levels with Ga. Shallow forms may ionise in a larger cell, and are commonest in films with little Ga. We found no measured thermodynamic level or formation energy of this defect in an amorphous film, so those and their trends with composition are unchecked. r²SCAN and HSE06 make H a shallow donor in crystalline ZnO, In₂O₃ and β-Ga₂O₃, as H or muonium is observed to be, while DD-PBE0 and HISS put its (+1/−1) level 0.3 eV under β-Ga₂O₃'s conduction edge. In dense amorphous InGaZnO₄ each method makes the lowest H⁺ stabler than the lowest H⁻ up to the conduction edge, in all eight cells, and in HSE06 no neutral atom was stable at any of 58 sites, as measured carriers and muons imply. A hydroxyl beside two trapped electrons, which was searched after that check, is stabler than the cell's lowest H⁺ at the edge in one of them in DD-PBE0 and HISS, and in none in r²SCAN or HSE06. With no bar set, H⁻'s filled level there (at the 50 or so sites where it stood out from the valence band) was on average 27% shallower in HSE06 than a measured state that grows with H but may be OH's, and 3 to 6% deeper in HISS and DD-PBE0. Five of hydrogen's harmonic wavenumbers in crystalline ZnO and In₂O₃ were 5.3% from measured ones in r²SCAN (root mean square, with the stretches' anharmonicity taken out), which just misses our bar of 5%. HSE06's gap of amorphous InGaZnO₄ is 21% under measured ones, and DD-PBE0's and HISS's are 8 to 9% over."}], "members": [{"member": "In:Ga:Mg = 1:1:1, in cells of 154 atoms, cooled at 30 K/ps", "note": "Over 16 of 18 sites, with a standard error of about 0.04. At 2 of those 16 sites it rests on a form that is shallow in r²SCAN, with a filled level over the conduction edge or within 0.3 eV of it, and half or more of such forms ionised in a larger cell of an In–Ga–Zn oxide.", "r²SCAN": 0.41, "HSE06": 0.23, "DD-PBE0": -0.23, "HISS": -0.03, "HSE06, relaxed": 0.19}, {"member": "In:Ga:Zn = 1:1:1, in cells of 168 atoms, cooled at 10 K/ps", "note": "Over 62 of 64 sites, with a standard error of about 0.03. At 23 of those 62 sites it rests on a form that is shallow in r²SCAN, with a filled level over the conduction edge or within 0.3 eV of it, and half or more of such forms ionised in a larger cell.", "r²SCAN": 0.87, "HSE06": 0.68, "DD-PBE0": 0.29, "HISS": 0.39, "HSE06, relaxed": 0.64}, {"member": "In:Ga:Sn = 1:1:1, in cells of 152 atoms, cooled at 30 K/ps", "note": "Over 12 of 12 sites, with a standard error of about 0.07. At 5 of those 12 sites it rests on a form that is shallow in r²SCAN, with a filled level over the conduction edge or within 0.3 eV of it, and half or more of such forms ionised in a larger cell of an In–Ga–Zn oxide.", "r²SCAN": 0.82, "HSE06": 0.67, "DD-PBE0": 0.3, "HISS": 0.37, "HSE06, relaxed": 0.61}], "agreement": {"margin": 0.09, "all methods": {"on_each_member's_sign": {"agree": 2, "disagree": 1}, "on_each_pair's_order": {"agree": 2, "disagree": 0, "too_close_to_tell": 1}}, "HSE06 against r²SCAN": {"on_each_member's_sign": {"agree": 3, "disagree": 0}, "on_each_pair's_order": {"agree": 2, "disagree": 0, "too_close_to_tell": 1}, "mean_difference": -0.173, "mean_absolute_difference_as_percent_of_the_mean_size": 24.8, "mean_absolute_difference_in_changes_between_members_as_percent_of_their_mean_size": 8.7}, "DD-PBE0 against r²SCAN": {"on_each_member's_sign": {"agree": 2, "disagree": 1}, "on_each_pair's_order": {"agree": 2, "disagree": 0, "too_close_to_tell": 1}, "mean_difference": -0.58, "mean_absolute_difference_as_percent_of_the_mean_size": 82.9, "mean_absolute_difference_in_changes_between_members_as_percent_of_their_mean_size": 26.1}, "HISS against r²SCAN": {"on_each_member's_sign": {"agree": 2, "disagree": 0, "too_close_to_tell": 1}, "on_each_pair's_order": {"agree": 2, "disagree": 0, "too_close_to_tell": 1}, "mean_difference": -0.457, "mean_absolute_difference_as_percent_of_the_mean_size": 65.2, "mean_absolute_difference_in_changes_between_members_as_percent_of_their_mean_size": 8.7}, "HSE06, relaxed against r²SCAN": {"on_each_member's_sign": {"agree": 3, "disagree": 0}, "on_each_pair's_order": {"agree": 2, "disagree": 0, "too_close_to_tell": 1}, "mean_difference": -0.22, "mean_absolute_difference_as_percent_of_the_mean_size": 31.4, "mean_absolute_difference_in_changes_between_members_as_percent_of_their_mean_size": 4.3}}}, {"quantity": "the mean over sites of the level (+1/−1) from the conduction edge once each charge has made the most downhill of its lowest few hops, if any, in eV", "methods_and_checks": [{"for": ["In:Ga:Mg = 1:1:1, in cells of 154 atoms, cooled at 30 K/ps", "In:Ga:Sn = 1:1:1, in cells of 152 atoms, cooled at 30 K/ps"], "about": "Plane-wave PAW DFT, in periodic amorphous cells of 52 to 72 metal atoms that a learned potential quenched and r²SCAN relaxed. r²SCAN found the structures, and the hybrids are single points there. DD-PBE0 has 1/ε∞ of exact exchange, and HISS is a double range-separated hybrid. \"HSE06, relaxed\" is no single point, but has each structure converged again in HSE06. At each charge DFT relaxed starting structures about the site, and for a full shell that stayed there a learned potential proposed more. The lowest form at the site was taken, which needn't be the lowest in the cell. Where hops were searched, it then settled, step by step, into any lower minimum that it reaches with its electrons kept, either over less than 0.2 eV or, if that minimum is no hop away, by a way no higher than its lowest hop. Values are for the settled form unless they say otherwise. H was searched throughout one sphere, of radius 3.5 Å about an O, so its forms lie at different places. At +1 it's a hydroxyl. At −1 it was searched as H⁻ on metal, and separately as a hydroxyl beside two electrons that metals trap within 4.2 Å of the H, and a level takes the lower of those in each method unless it says otherwise. That second search mostly began by drawing two metals together as the O between them made way, or by making room for a lone pair on any Sn, Sb or Ge. It had no learned potential, hops or settling, so how fast its form arises is unknown, and charge 0 wasn't started from it. A formation energy has the Fermi level at the conduction edge, counts O from ½O₂ and H from ½H₂ at rest, and has Kumagai and Oba's correction for a charge's images. A level (q/q′) is the Fermi level at which those charges tie. Levels are counted from the same method's conduction edge in the perfect cell, with its atoms at rest, so a negative one is in the gap and a positive one in the band. A site that has no such form, as one that traps nothing, has no value. Two sites of a cell that give the same values, as where they lead to one form, count once. The methods share their sites, so they can agree on a difference that is only the sites' scatter, and the margin is only about one standard error of a difference. A random sample of defects was repeated, across some tens of amorphous oxides of In or Sn with various other cations. From each method's conduction edge, 136 levels lay on average 0.53 eV higher in r²SCAN than in the RPA with G₀W₀'s edge, and 0.38 higher in HSE06 (20 and 14% of G₀W₀'s gap). DD-PBE0's and HISS's differed from the RPA's by 2 and 4% of it (root mean squares), though their gaps are 19 and 23% wider. None of those was a one-electron level, or that of a hydroxyl's own search. Shallow forms may ionise in a larger cell. Nothing that this method gives for defects in this film has been checked against measurements. Against six measured amorphous oxides with Sn or Mg, HSE06's gaps were on average 31% too narrow, and HISS's and DD-PBE0's 12 and 15% off (root mean squares). What follows is of the same method in oxides of In, Ga and Zn alone. We found no measured thermodynamic level or formation energy of this defect in an amorphous film, so those and their trends with composition are unchecked. r²SCAN and HSE06 make H a shallow donor in crystalline ZnO, In₂O₃ and β-Ga₂O₃, as H or muonium is observed to be, while DD-PBE0 and HISS put its (+1/−1) level 0.3 eV under β-Ga₂O₃'s conduction edge. In dense amorphous InGaZnO₄ each method makes the lowest H⁺ stabler than the lowest H⁻ up to the conduction edge, in all eight cells, and in HSE06 no neutral atom was stable at any of 58 sites, as measured carriers and muons imply. A hydroxyl beside two trapped electrons, which was searched after that check, is stabler than the cell's lowest H⁺ at the edge in one of them in DD-PBE0 and HISS, and in none in r²SCAN or HSE06. With no bar set, H⁻'s filled level there (at the 50 or so sites where it stood out from the valence band) was on average 27% shallower in HSE06 than a measured state that grows with H but may be OH's, and 3 to 6% deeper in HISS and DD-PBE0. Five of hydrogen's harmonic wavenumbers in crystalline ZnO and In₂O₃ were 5.3% from measured ones in r²SCAN (root mean square, with the stretches' anharmonicity taken out), which just misses our bar of 5%. HSE06's gap of amorphous InGaZnO₄ is 21% under measured ones, and DD-PBE0's and HISS's are 8 to 9% over."}, {"for": ["In:Ga:Zn = 1:1:1, in cells of 168 atoms, cooled at 10 K/ps"], "about": "Plane-wave PAW DFT, in periodic amorphous cells of about 72 metal atoms that a learned potential quenched and r²SCAN relaxed. r²SCAN found the structures, and the hybrids are single points there. DD-PBE0 has 1/ε∞ of exact exchange, and HISS is a double range-separated hybrid. \"HSE06, relaxed\" is no single point, but has each structure converged again in HSE06. At each charge DFT relaxed starting structures about the site, and for a full shell that stayed there a learned potential proposed more. The lowest form at the site was taken, which needn't be the lowest in the cell. Where hops were searched, it then settled, step by step, into any lower minimum that it reaches with its electrons kept, either over less than 0.2 eV or, if that minimum is no hop away, by a way no higher than its lowest hop. Values are for the settled form unless they say otherwise. H was searched throughout one sphere, of radius 3.5 Å about an O, so its forms lie at different places. At +1 it's a hydroxyl. At −1 it was searched as H⁻ on metal, and separately as a hydroxyl beside two electrons that metals trap within 4.2 Å of the H, and a level takes the lower of those in each method unless it says otherwise. That second search mostly began by drawing two metals together as the O between them made way. It had no learned potential, hops or settling, so how fast its form arises is unknown, and charge 0 wasn't started from it. A formation energy has the Fermi level at the conduction edge, counts O from ½O₂ and H from ½H₂ at rest, and has Kumagai and Oba's correction for a charge's images. A level (q/q′) is the Fermi level at which those charges tie. Levels are counted from the same method's conduction edge in the perfect cell, with its atoms at rest, so a negative one is in the gap and a positive one in the band. A site that has no such form, as one that traps nothing, has no value. Two sites of a cell that give the same values, as where they lead to one form, count once. The methods share their sites, so they can agree on a difference that is only the sites' scatter, and the margin is only about one standard error of a difference. From each method's conduction edge, 29 levels lay on average 0.57 eV higher in r²SCAN than in the RPA with G₀W₀'s edge, and 0.40 higher in HSE06 (19 and 14% of G₀W₀'s gap). DD-PBE0's and HISS's differed from the RPA's by 2 and 5% of it (root mean squares), though their gaps are 17% wider. In a larger sample r²SCAN's offset from the RPA was about 60% greater in Ga₂O₃ than in In-rich films, and HSE06's 35% (from seven and eight levels), so both probably understate a fall in levels with Ga. Shallow forms may ionise in a larger cell, and are commonest in films with little Ga. We found no measured thermodynamic level or formation energy of this defect in an amorphous film, so those and their trends with composition are unchecked. r²SCAN and HSE06 make H a shallow donor in crystalline ZnO, In₂O₃ and β-Ga₂O₃, as H or muonium is observed to be, while DD-PBE0 and HISS put its (+1/−1) level 0.3 eV under β-Ga₂O₃'s conduction edge. In dense amorphous InGaZnO₄ each method makes the lowest H⁺ stabler than the lowest H⁻ up to the conduction edge, in all eight cells, and in HSE06 no neutral atom was stable at any of 58 sites, as measured carriers and muons imply. A hydroxyl beside two trapped electrons, which was searched after that check, is stabler than the cell's lowest H⁺ at the edge in one of them in DD-PBE0 and HISS, and in none in r²SCAN or HSE06. With no bar set, H⁻'s filled level there (at the 50 or so sites where it stood out from the valence band) was on average 27% shallower in HSE06 than a measured state that grows with H but may be OH's, and 3 to 6% deeper in HISS and DD-PBE0. Five of hydrogen's harmonic wavenumbers in crystalline ZnO and In₂O₃ were 5.3% from measured ones in r²SCAN (root mean square, with the stretches' anharmonicity taken out), which just misses our bar of 5%. HSE06's gap of amorphous InGaZnO₄ is 21% under measured ones, and DD-PBE0's and HISS's are 8 to 9% over."}], "members": [{"member": "In:Ga:Mg = 1:1:1, in cells of 154 atoms, cooled at 30 K/ps", "note": "Over 16 of 18 sites, with a standard error of about 0.04. At 2 of those 16 sites it rests on a form that is shallow in r²SCAN, with a filled level over the conduction edge or within 0.3 eV of it, and half or more of such forms ionised in a larger cell of an In–Ga–Zn oxide.", "r²SCAN": 0.45, "HSE06": 0.28, "DD-PBE0": -0.18, "HISS": 0.02, "HSE06, relaxed": 0.24}, {"member": "In:Ga:Zn = 1:1:1, in cells of 168 atoms, cooled at 10 K/ps", "note": "Over 62 of 64 sites, with a standard error of about 0.03. At 23 of those 62 sites it rests on a form that is shallow in r²SCAN, with a filled level over the conduction edge or within 0.3 eV of it, and half or more of such forms ionised in a larger cell.", "r²SCAN": 0.88, "HSE06": 0.7, "DD-PBE0": 0.31, "HISS": 0.4, "HSE06, relaxed": 0.66}, {"member": "In:Ga:Sn = 1:1:1, in cells of 152 atoms, cooled at 30 K/ps", "note": "Over 12 of 12 sites, with a standard error of about 0.07. At 5 of those 12 sites it rests on a form that is shallow in r²SCAN, with a filled level over the conduction edge or within 0.3 eV of it, and half or more of such forms ionised in a larger cell of an In–Ga–Zn oxide.", "r²SCAN": 0.82, "HSE06": 0.67, "DD-PBE0": 0.3, "HISS": 0.36, "HSE06, relaxed": 0.62}], "agreement": {"margin": 0.09, "all methods": {"on_each_member's_sign": {"agree": 2, "disagree": 1}, "on_each_pair's_order": {"agree": 2, "disagree": 0, "too_close_to_tell": 1}}, "HSE06 against r²SCAN": {"on_each_member's_sign": {"agree": 3, "disagree": 0}, "on_each_pair's_order": {"agree": 2, "disagree": 0, "too_close_to_tell": 1}, "mean_difference": -0.167, "mean_absolute_difference_as_percent_of_the_mean_size": 23.3, "mean_absolute_difference_in_changes_between_members_as_percent_of_their_mean_size": 7.0}, "DD-PBE0 against r²SCAN": {"on_each_member's_sign": {"agree": 2, "disagree": 1}, "on_each_pair's_order": {"agree": 2, "disagree": 0, "too_close_to_tell": 1}, "mean_difference": -0.573, "mean_absolute_difference_as_percent_of_the_mean_size": 80.0, "mean_absolute_difference_in_changes_between_members_as_percent_of_their_mean_size": 25.6}, "HISS against r²SCAN": {"on_each_member's_sign": {"agree": 2, "disagree": 0, "too_close_to_tell": 1}, "on_each_pair's_order": {"agree": 2, "disagree": 0, "too_close_to_tell": 1}, "mean_difference": -0.457, "mean_absolute_difference_as_percent_of_the_mean_size": 63.7, "mean_absolute_difference_in_changes_between_members_as_percent_of_their_mean_size": 11.6}, "HSE06, relaxed against r²SCAN": {"on_each_member's_sign": {"agree": 3, "disagree": 0}, "on_each_pair's_order": {"agree": 2, "disagree": 0, "too_close_to_tell": 1}, "mean_difference": -0.21, "mean_absolute_difference_as_percent_of_the_mean_size": 29.3, "mean_absolute_difference_in_changes_between_members_as_percent_of_their_mean_size": 4.7}}}, {"quantity": "the mean over sites of the formation energy at charge +1, in eV", "methods_and_checks": [{"for": ["In:Ga:Mg = 1:1:1, in cells of 154 atoms, cooled at 30 K/ps", "In:Ga:Sn = 1:1:1, in cells of 152 atoms, cooled at 30 K/ps"], "about": "Plane-wave PAW DFT, in periodic amorphous cells of 52 to 72 metal atoms that a learned potential quenched and r²SCAN relaxed. r²SCAN found the structures, and the hybrids are single points there. DD-PBE0 has 1/ε∞ of exact exchange, and HISS is a double range-separated hybrid. \"HSE06, relaxed\" is no single point, but has each structure converged again in HSE06. At each charge DFT relaxed starting structures about the site, and for a full shell that stayed there a learned potential proposed more. The lowest form at the site was taken, which needn't be the lowest in the cell. Where hops were searched, it then settled, step by step, into any lower minimum that it reaches with its electrons kept, either over less than 0.2 eV or, if that minimum is no hop away, by a way no higher than its lowest hop. Values are for the settled form unless they say otherwise. H was searched throughout one sphere, of radius 3.5 Å about an O, so its forms lie at different places. At +1 it's a hydroxyl. At −1 it was searched as H⁻ on metal, and separately as a hydroxyl beside two electrons that metals trap within 4.2 Å of the H, and a level takes the lower of those in each method unless it says otherwise. That second search mostly began by drawing two metals together as the O between them made way, or by making room for a lone pair on any Sn, Sb or Ge. It had no learned potential, hops or settling, so how fast its form arises is unknown, and charge 0 wasn't started from it. A formation energy has the Fermi level at the conduction edge, counts O from ½O₂ and H from ½H₂ at rest, and has Kumagai and Oba's correction for a charge's images. A level (q/q′) is the Fermi level at which those charges tie. Levels are counted from the same method's conduction edge in the perfect cell, with its atoms at rest, so a negative one is in the gap and a positive one in the band. A site that has no such form, as one that traps nothing, has no value. Two sites of a cell that give the same values, as where they lead to one form, count once. The methods share their sites, so they can agree on a difference that is only the sites' scatter, and the margin is only about one standard error of a difference. A random sample of defects was repeated, across some tens of amorphous oxides of In or Sn with various other cations. From each method's conduction edge, 136 levels lay on average 0.53 eV higher in r²SCAN than in the RPA with G₀W₀'s edge, and 0.38 higher in HSE06 (20 and 14% of G₀W₀'s gap). DD-PBE0's and HISS's differed from the RPA's by 2 and 4% of it (root mean squares), though their gaps are 19 and 23% wider. None of those was a one-electron level, or that of a hydroxyl's own search. Shallow forms may ionise in a larger cell. Nothing that this method gives for defects in this film has been checked against measurements. Against six measured amorphous oxides with Sn or Mg, HSE06's gaps were on average 31% too narrow, and HISS's and DD-PBE0's 12 and 15% off (root mean squares). What follows is of the same method in oxides of In, Ga and Zn alone. We found no measured thermodynamic level or formation energy of this defect in an amorphous film, so those and their trends with composition are unchecked. r²SCAN and HSE06 make H a shallow donor in crystalline ZnO, In₂O₃ and β-Ga₂O₃, as H or muonium is observed to be, while DD-PBE0 and HISS put its (+1/−1) level 0.3 eV under β-Ga₂O₃'s conduction edge. In dense amorphous InGaZnO₄ each method makes the lowest H⁺ stabler than the lowest H⁻ up to the conduction edge, in all eight cells, and in HSE06 no neutral atom was stable at any of 58 sites, as measured carriers and muons imply. A hydroxyl beside two trapped electrons, which was searched after that check, is stabler than the cell's lowest H⁺ at the edge in one of them in DD-PBE0 and HISS, and in none in r²SCAN or HSE06. With no bar set, H⁻'s filled level there (at the 50 or so sites where it stood out from the valence band) was on average 27% shallower in HSE06 than a measured state that grows with H but may be OH's, and 3 to 6% deeper in HISS and DD-PBE0. Five of hydrogen's harmonic wavenumbers in crystalline ZnO and In₂O₃ were 5.3% from measured ones in r²SCAN (root mean square, with the stretches' anharmonicity taken out), which just misses our bar of 5%. HSE06's gap of amorphous InGaZnO₄ is 21% under measured ones, and DD-PBE0's and HISS's are 8 to 9% over."}, {"for": ["In:Ga:Zn = 1:1:1, in cells of 168 atoms, cooled at 10 K/ps"], "about": "Plane-wave PAW DFT, in periodic amorphous cells of about 72 metal atoms that a learned potential quenched and r²SCAN relaxed. r²SCAN found the structures, and the hybrids are single points there. DD-PBE0 has 1/ε∞ of exact exchange, and HISS is a double range-separated hybrid. \"HSE06, relaxed\" is no single point, but has each structure converged again in HSE06. At each charge DFT relaxed starting structures about the site, and for a full shell that stayed there a learned potential proposed more. The lowest form at the site was taken, which needn't be the lowest in the cell. Where hops were searched, it then settled, step by step, into any lower minimum that it reaches with its electrons kept, either over less than 0.2 eV or, if that minimum is no hop away, by a way no higher than its lowest hop. Values are for the settled form unless they say otherwise. H was searched throughout one sphere, of radius 3.5 Å about an O, so its forms lie at different places. At +1 it's a hydroxyl. At −1 it was searched as H⁻ on metal, and separately as a hydroxyl beside two electrons that metals trap within 4.2 Å of the H, and a level takes the lower of those in each method unless it says otherwise. That second search mostly began by drawing two metals together as the O between them made way. It had no learned potential, hops or settling, so how fast its form arises is unknown, and charge 0 wasn't started from it. A formation energy has the Fermi level at the conduction edge, counts O from ½O₂ and H from ½H₂ at rest, and has Kumagai and Oba's correction for a charge's images. A level (q/q′) is the Fermi level at which those charges tie. Levels are counted from the same method's conduction edge in the perfect cell, with its atoms at rest, so a negative one is in the gap and a positive one in the band. A site that has no such form, as one that traps nothing, has no value. Two sites of a cell that give the same values, as where they lead to one form, count once. The methods share their sites, so they can agree on a difference that is only the sites' scatter, and the margin is only about one standard error of a difference. From each method's conduction edge, 29 levels lay on average 0.57 eV higher in r²SCAN than in the RPA with G₀W₀'s edge, and 0.40 higher in HSE06 (19 and 14% of G₀W₀'s gap). DD-PBE0's and HISS's differed from the RPA's by 2 and 5% of it (root mean squares), though their gaps are 17% wider. In a larger sample r²SCAN's offset from the RPA was about 60% greater in Ga₂O₃ than in In-rich films, and HSE06's 35% (from seven and eight levels), so both probably understate a fall in levels with Ga. Shallow forms may ionise in a larger cell, and are commonest in films with little Ga. We found no measured thermodynamic level or formation energy of this defect in an amorphous film, so those and their trends with composition are unchecked. r²SCAN and HSE06 make H a shallow donor in crystalline ZnO, In₂O₃ and β-Ga₂O₃, as H or muonium is observed to be, while DD-PBE0 and HISS put its (+1/−1) level 0.3 eV under β-Ga₂O₃'s conduction edge. In dense amorphous InGaZnO₄ each method makes the lowest H⁺ stabler than the lowest H⁻ up to the conduction edge, in all eight cells, and in HSE06 no neutral atom was stable at any of 58 sites, as measured carriers and muons imply. A hydroxyl beside two trapped electrons, which was searched after that check, is stabler than the cell's lowest H⁺ at the edge in one of them in DD-PBE0 and HISS, and in none in r²SCAN or HSE06. With no bar set, H⁻'s filled level there (at the 50 or so sites where it stood out from the valence band) was on average 27% shallower in HSE06 than a measured state that grows with H but may be OH's, and 3 to 6% deeper in HISS and DD-PBE0. Five of hydrogen's harmonic wavenumbers in crystalline ZnO and In₂O₃ were 5.3% from measured ones in r²SCAN (root mean square, with the stretches' anharmonicity taken out), which just misses our bar of 5%. HSE06's gap of amorphous InGaZnO₄ is 21% under measured ones, and DD-PBE0's and HISS's are 8 to 9% over."}], "members": [{"member": "In:Ga:Mg = 1:1:1, in cells of 154 atoms, cooled at 30 K/ps", "note": "Over 18 of 18 sites, with a standard error of about 0.07.", "r²SCAN": -0.42, "HSE06": -0.26, "DD-PBE0": 0.21, "HISS": 0.06, "HSE06, relaxed": -0.22}, {"member": "In:Ga:Zn = 1:1:1, in cells of 168 atoms, cooled at 10 K/ps", "note": "Over 60 of 64 sites, with a standard error of about 0.03.", "r²SCAN": -0.93, "HSE06": -0.75, "DD-PBE0": -0.36, "HISS": -0.43, "HSE06, relaxed": -0.71}, {"member": "In:Ga:Sn = 1:1:1, in cells of 152 atoms, cooled at 30 K/ps", "note": "Over 12 of 12 sites, with a standard error of about 0.08.", "r²SCAN": -1.2, "HSE06": -1.06, "DD-PBE0": -0.69, "HISS": -0.71, "HSE06, relaxed": -1.0}], "agreement": {"margin": 0.12, "all methods": {"on_each_member's_sign": {"agree": 2, "disagree": 1}, "on_each_pair's_order": {"agree": 3, "disagree": 0}}, "HSE06 against r²SCAN": {"on_each_member's_sign": {"agree": 3, "disagree": 0}, "on_each_pair's_order": {"agree": 3, "disagree": 0}, "mean_difference": 0.16, "mean_absolute_difference_as_percent_of_the_mean_size": 18.8, "mean_absolute_difference_in_changes_between_members_as_percent_of_their_mean_size": 5.1}, "DD-PBE0 against r²SCAN": {"on_each_member's_sign": {"agree": 2, "disagree": 1}, "on_each_pair's_order": {"agree": 3, "disagree": 0}, "mean_difference": 0.57, "mean_absolute_difference_as_percent_of_the_mean_size": 67.1, "mean_absolute_difference_in_changes_between_members_as_percent_of_their_mean_size": 15.4}, "HISS against r²SCAN": {"on_each_member's_sign": {"agree": 2, "disagree": 0, "too_close_to_tell": 1}, "on_each_pair's_order": {"agree": 3, "disagree": 0}, "mean_difference": 0.49, "mean_absolute_difference_as_percent_of_the_mean_size": 57.6, "mean_absolute_difference_in_changes_between_members_as_percent_of_their_mean_size": 2.6}, "HSE06, relaxed against r²SCAN": {"on_each_member's_sign": {"agree": 3, "disagree": 0}, "on_each_pair's_order": {"agree": 3, "disagree": 0}, "mean_difference": 0.207, "mean_absolute_difference_as_percent_of_the_mean_size": 24.3, "mean_absolute_difference_in_changes_between_members_as_percent_of_their_mean_size": 2.6}}}, {"quantity": "the mean over sites of the formation energy at charge −1, in eV", "methods_and_checks": [{"for": ["In:Ga:Mg = 1:1:1, in cells of 154 atoms, cooled at 30 K/ps", "In:Ga:Sn = 1:1:1, in cells of 152 atoms, cooled at 30 K/ps"], "about": "Plane-wave PAW DFT, in periodic amorphous cells of 52 to 72 metal atoms that a learned potential quenched and r²SCAN relaxed. r²SCAN found the structures, and the hybrids are single points there. DD-PBE0 has 1/ε∞ of exact exchange, and HISS is a double range-separated hybrid. \"HSE06, relaxed\" is no single point, but has each structure converged again in HSE06. At each charge DFT relaxed starting structures about the site, and for a full shell that stayed there a learned potential proposed more. The lowest form at the site was taken, which needn't be the lowest in the cell. Where hops were searched, it then settled, step by step, into any lower minimum that it reaches with its electrons kept, either over less than 0.2 eV or, if that minimum is no hop away, by a way no higher than its lowest hop. Values are for the settled form unless they say otherwise. H was searched throughout one sphere, of radius 3.5 Å about an O, so its forms lie at different places. At +1 it's a hydroxyl. At −1 it was searched as H⁻ on metal, and separately as a hydroxyl beside two electrons that metals trap within 4.2 Å of the H, and a level takes the lower of those in each method unless it says otherwise. That second search mostly began by drawing two metals together as the O between them made way, or by making room for a lone pair on any Sn, Sb or Ge. It had no learned potential, hops or settling, so how fast its form arises is unknown, and charge 0 wasn't started from it. A formation energy has the Fermi level at the conduction edge, counts O from ½O₂ and H from ½H₂ at rest, and has Kumagai and Oba's correction for a charge's images. A level (q/q′) is the Fermi level at which those charges tie. Levels are counted from the same method's conduction edge in the perfect cell, with its atoms at rest, so a negative one is in the gap and a positive one in the band. A site that has no such form, as one that traps nothing, has no value. Two sites of a cell that give the same values, as where they lead to one form, count once. The methods share their sites, so they can agree on a difference that is only the sites' scatter, and the margin is only about one standard error of a difference. A random sample of defects was repeated, across some tens of amorphous oxides of In or Sn with various other cations. From each method's conduction edge, 136 levels lay on average 0.53 eV higher in r²SCAN than in the RPA with G₀W₀'s edge, and 0.38 higher in HSE06 (20 and 14% of G₀W₀'s gap). DD-PBE0's and HISS's differed from the RPA's by 2 and 4% of it (root mean squares), though their gaps are 19 and 23% wider. None of those was a one-electron level, or that of a hydroxyl's own search. Shallow forms may ionise in a larger cell. Nothing that this method gives for defects in this film has been checked against measurements. Against six measured amorphous oxides with Sn or Mg, HSE06's gaps were on average 31% too narrow, and HISS's and DD-PBE0's 12 and 15% off (root mean squares). What follows is of the same method in oxides of In, Ga and Zn alone. We found no measured thermodynamic level or formation energy of this defect in an amorphous film, so those and their trends with composition are unchecked. r²SCAN and HSE06 make H a shallow donor in crystalline ZnO, In₂O₃ and β-Ga₂O₃, as H or muonium is observed to be, while DD-PBE0 and HISS put its (+1/−1) level 0.3 eV under β-Ga₂O₃'s conduction edge. In dense amorphous InGaZnO₄ each method makes the lowest H⁺ stabler than the lowest H⁻ up to the conduction edge, in all eight cells, and in HSE06 no neutral atom was stable at any of 58 sites, as measured carriers and muons imply. A hydroxyl beside two trapped electrons, which was searched after that check, is stabler than the cell's lowest H⁺ at the edge in one of them in DD-PBE0 and HISS, and in none in r²SCAN or HSE06. With no bar set, H⁻'s filled level there (at the 50 or so sites where it stood out from the valence band) was on average 27% shallower in HSE06 than a measured state that grows with H but may be OH's, and 3 to 6% deeper in HISS and DD-PBE0. Five of hydrogen's harmonic wavenumbers in crystalline ZnO and In₂O₃ were 5.3% from measured ones in r²SCAN (root mean square, with the stretches' anharmonicity taken out), which just misses our bar of 5%. HSE06's gap of amorphous InGaZnO₄ is 21% under measured ones, and DD-PBE0's and HISS's are 8 to 9% over."}, {"for": ["In:Ga:Zn = 1:1:1, in cells of 168 atoms, cooled at 10 K/ps"], "about": "Plane-wave PAW DFT, in periodic amorphous cells of about 72 metal atoms that a learned potential quenched and r²SCAN relaxed. r²SCAN found the structures, and the hybrids are single points there. DD-PBE0 has 1/ε∞ of exact exchange, and HISS is a double range-separated hybrid. \"HSE06, relaxed\" is no single point, but has each structure converged again in HSE06. At each charge DFT relaxed starting structures about the site, and for a full shell that stayed there a learned potential proposed more. The lowest form at the site was taken, which needn't be the lowest in the cell. Where hops were searched, it then settled, step by step, into any lower minimum that it reaches with its electrons kept, either over less than 0.2 eV or, if that minimum is no hop away, by a way no higher than its lowest hop. Values are for the settled form unless they say otherwise. H was searched throughout one sphere, of radius 3.5 Å about an O, so its forms lie at different places. At +1 it's a hydroxyl. At −1 it was searched as H⁻ on metal, and separately as a hydroxyl beside two electrons that metals trap within 4.2 Å of the H, and a level takes the lower of those in each method unless it says otherwise. That second search mostly began by drawing two metals together as the O between them made way. It had no learned potential, hops or settling, so how fast its form arises is unknown, and charge 0 wasn't started from it. A formation energy has the Fermi level at the conduction edge, counts O from ½O₂ and H from ½H₂ at rest, and has Kumagai and Oba's correction for a charge's images. A level (q/q′) is the Fermi level at which those charges tie. Levels are counted from the same method's conduction edge in the perfect cell, with its atoms at rest, so a negative one is in the gap and a positive one in the band. A site that has no such form, as one that traps nothing, has no value. Two sites of a cell that give the same values, as where they lead to one form, count once. The methods share their sites, so they can agree on a difference that is only the sites' scatter, and the margin is only about one standard error of a difference. From each method's conduction edge, 29 levels lay on average 0.57 eV higher in r²SCAN than in the RPA with G₀W₀'s edge, and 0.40 higher in HSE06 (19 and 14% of G₀W₀'s gap). DD-PBE0's and HISS's differed from the RPA's by 2 and 5% of it (root mean squares), though their gaps are 17% wider. In a larger sample r²SCAN's offset from the RPA was about 60% greater in Ga₂O₃ than in In-rich films, and HSE06's 35% (from seven and eight levels), so both probably understate a fall in levels with Ga. Shallow forms may ionise in a larger cell, and are commonest in films with little Ga. We found no measured thermodynamic level or formation energy of this defect in an amorphous film, so those and their trends with composition are unchecked. r²SCAN and HSE06 make H a shallow donor in crystalline ZnO, In₂O₃ and β-Ga₂O₃, as H or muonium is observed to be, while DD-PBE0 and HISS put its (+1/−1) level 0.3 eV under β-Ga₂O₃'s conduction edge. In dense amorphous InGaZnO₄ each method makes the lowest H⁺ stabler than the lowest H⁻ up to the conduction edge, in all eight cells, and in HSE06 no neutral atom was stable at any of 58 sites, as measured carriers and muons imply. A hydroxyl beside two trapped electrons, which was searched after that check, is stabler than the cell's lowest H⁺ at the edge in one of them in DD-PBE0 and HISS, and in none in r²SCAN or HSE06. With no bar set, H⁻'s filled level there (at the 50 or so sites where it stood out from the valence band) was on average 27% shallower in HSE06 than a measured state that grows with H but may be OH's, and 3 to 6% deeper in HISS and DD-PBE0. Five of hydrogen's harmonic wavenumbers in crystalline ZnO and In₂O₃ were 5.3% from measured ones in r²SCAN (root mean square, with the stretches' anharmonicity taken out), which just misses our bar of 5%. HSE06's gap of amorphous InGaZnO₄ is 21% under measured ones, and DD-PBE0's and HISS's are 8 to 9% over."}], "members": [{"member": "In:Ga:Mg = 1:1:1, in cells of 154 atoms, cooled at 30 K/ps", "note": "Over 16 of 18 sites, with a standard error of about 0.10. At 2 of those 16 sites it rests on a form that is shallow in r²SCAN, with a filled level over the conduction edge or within 0.3 eV of it, and half or more of such forms ionised in a larger cell of an In–Ga–Zn oxide.", "r²SCAN": 0.46, "HSE06": 0.25, "DD-PBE0": -0.21, "HISS": 0.04, "HSE06, relaxed": 0.21}, {"member": "In:Ga:Zn = 1:1:1, in cells of 168 atoms, cooled at 10 K/ps", "note": "Over 61 of 64 sites, with a standard error of about 0.05. At 23 of those 61 sites it rests on a form that is shallow in r²SCAN, with a filled level over the conduction edge or within 0.3 eV of it, and half or more of such forms ionised in a larger cell.", "r²SCAN": 0.82, "HSE06": 0.62, "DD-PBE0": 0.23, "HISS": 0.36, "HSE06, relaxed": 0.58}, {"member": "In:Ga:Sn = 1:1:1, in cells of 152 atoms, cooled at 30 K/ps", "note": "Over 12 of 12 sites, with a standard error of about 0.13. At 5 of those 12 sites it rests on a form that is shallow in r²SCAN, with a filled level over the conduction edge or within 0.3 eV of it, and half or more of such forms ionised in a larger cell of an In–Ga–Zn oxide.", "r²SCAN": 0.43, "HSE06": 0.27, "DD-PBE0": -0.09, "HISS": 0.03, "HSE06, relaxed": 0.22}], "agreement": {"margin": 0.18, "all methods": {"on_each_member's_sign": {"agree": 1, "disagree": 1, "too_close_to_tell": 1}, "on_each_pair's_order": {"agree": 2, "disagree": 0, "too_close_to_tell": 1}}, "HSE06 against r²SCAN": {"on_each_member's_sign": {"agree": 3, "disagree": 0}, "on_each_pair's_order": {"agree": 2, "disagree": 0, "too_close_to_tell": 1}, "mean_difference": -0.19, "mean_absolute_difference_as_percent_of_the_mean_size": 33.3, "mean_absolute_difference_in_changes_between_members_as_percent_of_their_mean_size": 12.8}, "DD-PBE0 against r²SCAN": {"on_each_member's_sign": {"agree": 1, "disagree": 1, "too_close_to_tell": 1}, "on_each_pair's_order": {"agree": 2, "disagree": 0, "too_close_to_tell": 1}, "mean_difference": -0.593, "mean_absolute_difference_as_percent_of_the_mean_size": 104.1, "mean_absolute_difference_in_changes_between_members_as_percent_of_their_mean_size": 38.5}, "HISS against r²SCAN": {"on_each_member's_sign": {"agree": 1, "disagree": 0, "too_close_to_tell": 2}, "on_each_pair's_order": {"agree": 2, "disagree": 0, "too_close_to_tell": 1}, "mean_difference": -0.427, "mean_absolute_difference_as_percent_of_the_mean_size": 74.9, "mean_absolute_difference_in_changes_between_members_as_percent_of_their_mean_size": 15.4}, "HSE06, relaxed against r²SCAN": {"on_each_member's_sign": {"agree": 3, "disagree": 0}, "on_each_pair's_order": {"agree": 2, "disagree": 0, "too_close_to_tell": 1}, "mean_difference": -0.233, "mean_absolute_difference_as_percent_of_the_mean_size": 40.9, "mean_absolute_difference_in_changes_between_members_as_percent_of_their_mean_size": 10.3}}}, {"quantity": "the mean over sites of the highest filled Kohn–Sham level with over 8% on H, where that is near or over the valence edge, at charge −1, from the conduction edge, in eV", "methods_and_checks": [{"for": ["In:Ga:Mg = 1:1:1, in cells of 154 atoms, cooled at 30 K/ps", "In:Ga:Sn = 1:1:1, in cells of 152 atoms, cooled at 30 K/ps"], "about": "Plane-wave PAW DFT, in periodic amorphous cells of 52 to 72 metal atoms that a learned potential quenched and r²SCAN relaxed. r²SCAN found the structures, and the hybrids are single points there. DD-PBE0 has 1/ε∞ of exact exchange, and HISS is a double range-separated hybrid. \"HSE06, relaxed\" is no single point, but has each structure converged again in HSE06. At each charge DFT relaxed starting structures about the site, and for a full shell that stayed there a learned potential proposed more. The lowest form at the site was taken, which needn't be the lowest in the cell. Where hops were searched, it then settled, step by step, into any lower minimum that it reaches with its electrons kept, either over less than 0.2 eV or, if that minimum is no hop away, by a way no higher than its lowest hop. Values are for the settled form unless they say otherwise. H was searched throughout one sphere, of radius 3.5 Å about an O, so its forms lie at different places. At +1 it's a hydroxyl. At −1 it was searched as H⁻ on metal, and separately as a hydroxyl beside two electrons that metals trap within 4.2 Å of the H, and a level takes the lower of those in each method unless it says otherwise. That second search mostly began by drawing two metals together as the O between them made way, or by making room for a lone pair on any Sn, Sb or Ge. It had no learned potential, hops or settling, so how fast its form arises is unknown, and charge 0 wasn't started from it. A formation energy has the Fermi level at the conduction edge, counts O from ½O₂ and H from ½H₂ at rest, and has Kumagai and Oba's correction for a charge's images. A level (q/q′) is the Fermi level at which those charges tie. Levels are counted from the same method's conduction edge in the perfect cell, with its atoms at rest, so a negative one is in the gap and a positive one in the band. A site that has no such form, as one that traps nothing, has no value. Two sites of a cell that give the same values, as where they lead to one form, count once. The methods share their sites, so they can agree on a difference that is only the sites' scatter, and the margin is only about one standard error of a difference. A random sample of defects was repeated, across some tens of amorphous oxides of In or Sn with various other cations. From each method's conduction edge, 136 levels lay on average 0.53 eV higher in r²SCAN than in the RPA with G₀W₀'s edge, and 0.38 higher in HSE06 (20 and 14% of G₀W₀'s gap). DD-PBE0's and HISS's differed from the RPA's by 2 and 4% of it (root mean squares), though their gaps are 19 and 23% wider. None of those was a one-electron level, or that of a hydroxyl's own search. Shallow forms may ionise in a larger cell. Nothing that this method gives for defects in this film has been checked against measurements. Against six measured amorphous oxides with Sn or Mg, HSE06's gaps were on average 31% too narrow, and HISS's and DD-PBE0's 12 and 15% off (root mean squares). What follows is of the same method in oxides of In, Ga and Zn alone. We found no measured thermodynamic level or formation energy of this defect in an amorphous film, so those and their trends with composition are unchecked. r²SCAN and HSE06 make H a shallow donor in crystalline ZnO, In₂O₃ and β-Ga₂O₃, as H or muonium is observed to be, while DD-PBE0 and HISS put its (+1/−1) level 0.3 eV under β-Ga₂O₃'s conduction edge. In dense amorphous InGaZnO₄ each method makes the lowest H⁺ stabler than the lowest H⁻ up to the conduction edge, in all eight cells, and in HSE06 no neutral atom was stable at any of 58 sites, as measured carriers and muons imply. A hydroxyl beside two trapped electrons, which was searched after that check, is stabler than the cell's lowest H⁺ at the edge in one of them in DD-PBE0 and HISS, and in none in r²SCAN or HSE06. With no bar set, H⁻'s filled level there (at the 50 or so sites where it stood out from the valence band) was on average 27% shallower in HSE06 than a measured state that grows with H but may be OH's, and 3 to 6% deeper in HISS and DD-PBE0. Five of hydrogen's harmonic wavenumbers in crystalline ZnO and In₂O₃ were 5.3% from measured ones in r²SCAN (root mean square, with the stretches' anharmonicity taken out), which just misses our bar of 5%. HSE06's gap of amorphous InGaZnO₄ is 21% under measured ones, and DD-PBE0's and HISS's are 8 to 9% over."}, {"for": ["In:Ga:Zn = 1:1:1, in cells of 168 atoms, cooled at 10 K/ps"], "about": "Plane-wave PAW DFT, in periodic amorphous cells of about 72 metal atoms that a learned potential quenched and r²SCAN relaxed. r²SCAN found the structures, and the hybrids are single points there. DD-PBE0 has 1/ε∞ of exact exchange, and HISS is a double range-separated hybrid. \"HSE06, relaxed\" is no single point, but has each structure converged again in HSE06. At each charge DFT relaxed starting structures about the site, and for a full shell that stayed there a learned potential proposed more. The lowest form at the site was taken, which needn't be the lowest in the cell. Where hops were searched, it then settled, step by step, into any lower minimum that it reaches with its electrons kept, either over less than 0.2 eV or, if that minimum is no hop away, by a way no higher than its lowest hop. Values are for the settled form unless they say otherwise. H was searched throughout one sphere, of radius 3.5 Å about an O, so its forms lie at different places. At +1 it's a hydroxyl. At −1 it was searched as H⁻ on metal, and separately as a hydroxyl beside two electrons that metals trap within 4.2 Å of the H, and a level takes the lower of those in each method unless it says otherwise. That second search mostly began by drawing two metals together as the O between them made way. It had no learned potential, hops or settling, so how fast its form arises is unknown, and charge 0 wasn't started from it. A formation energy has the Fermi level at the conduction edge, counts O from ½O₂ and H from ½H₂ at rest, and has Kumagai and Oba's correction for a charge's images. A level (q/q′) is the Fermi level at which those charges tie. Levels are counted from the same method's conduction edge in the perfect cell, with its atoms at rest, so a negative one is in the gap and a positive one in the band. A site that has no such form, as one that traps nothing, has no value. Two sites of a cell that give the same values, as where they lead to one form, count once. The methods share their sites, so they can agree on a difference that is only the sites' scatter, and the margin is only about one standard error of a difference. From each method's conduction edge, 29 levels lay on average 0.57 eV higher in r²SCAN than in the RPA with G₀W₀'s edge, and 0.40 higher in HSE06 (19 and 14% of G₀W₀'s gap). DD-PBE0's and HISS's differed from the RPA's by 2 and 5% of it (root mean squares), though their gaps are 17% wider. In a larger sample r²SCAN's offset from the RPA was about 60% greater in Ga₂O₃ than in In-rich films, and HSE06's 35% (from seven and eight levels), so both probably understate a fall in levels with Ga. Shallow forms may ionise in a larger cell, and are commonest in films with little Ga. We found no measured thermodynamic level or formation energy of this defect in an amorphous film, so those and their trends with composition are unchecked. r²SCAN and HSE06 make H a shallow donor in crystalline ZnO, In₂O₃ and β-Ga₂O₃, as H or muonium is observed to be, while DD-PBE0 and HISS put its (+1/−1) level 0.3 eV under β-Ga₂O₃'s conduction edge. In dense amorphous InGaZnO₄ each method makes the lowest H⁺ stabler than the lowest H⁻ up to the conduction edge, in all eight cells, and in HSE06 no neutral atom was stable at any of 58 sites, as measured carriers and muons imply. A hydroxyl beside two trapped electrons, which was searched after that check, is stabler than the cell's lowest H⁺ at the edge in one of them in DD-PBE0 and HISS, and in none in r²SCAN or HSE06. With no bar set, H⁻'s filled level there (at the 50 or so sites where it stood out from the valence band) was on average 27% shallower in HSE06 than a measured state that grows with H but may be OH's, and 3 to 6% deeper in HISS and DD-PBE0. Five of hydrogen's harmonic wavenumbers in crystalline ZnO and In₂O₃ were 5.3% from measured ones in r²SCAN (root mean square, with the stretches' anharmonicity taken out), which just misses our bar of 5%. HSE06's gap of amorphous InGaZnO₄ is 21% under measured ones, and DD-PBE0's and HISS's are 8 to 9% over."}], "members": [{"member": "In:Ga:Mg = 1:1:1, in cells of 154 atoms, cooled at 30 K/ps", "note": "Over 15 of 18 sites, with a standard error of about 0.06. It leaves out any site whose level is buried in the valence band in one of these methods, and so may be too shallow.", "r²SCAN": -1.57, "HSE06": -2.42, "DD-PBE0": -3.55, "HISS": -3.21, "HSE06, relaxed": -2.47}, {"member": "In:Ga:Zn = 1:1:1, in cells of 168 atoms, cooled at 10 K/ps", "note": "Over 50 of 64 sites, with a standard error of about 0.03. It leaves out any site whose level is buried in the valence band in one of these methods, and so may be too shallow.", "HSE06": -2.05, "DD-PBE0": -2.98, "HISS": -2.87, "HSE06, relaxed": -2.1}, {"member": "In:Ga:Sn = 1:1:1, in cells of 152 atoms, cooled at 30 K/ps", "note": "Over 7 of 12 sites, with a standard error of about 0.10. It leaves out any site whose level is buried in the valence band in one of these methods, and so may be too shallow.", "r²SCAN": -1.01, "HSE06": -1.85, "DD-PBE0": -2.71, "HISS": -2.69, "HSE06, relaxed": -1.9}], "agreement": {"margin": 0.14, "all methods": {"on_each_member's_sign": {"agree": 3, "disagree": 0}, "on_each_pair's_order": {"agree": 3, "disagree": 0}}, "DD-PBE0 against HSE06": {"on_each_member's_sign": {"agree": 3, "disagree": 0}, "on_each_pair's_order": {"agree": 3, "disagree": 0}, "mean_difference": -0.973, "mean_absolute_difference_as_percent_of_the_mean_size": 46.2, "mean_absolute_difference_in_changes_between_members_as_percent_of_their_mean_size": 47.4}, "HISS against HSE06": {"on_each_member's_sign": {"agree": 3, "disagree": 0}, "on_each_pair's_order": {"agree": 3, "disagree": 0}, "mean_difference": -0.817, "mean_absolute_difference_as_percent_of_the_mean_size": 38.8, "mean_absolute_difference_in_changes_between_members_as_percent_of_their_mean_size": 8.8}, "HSE06, relaxed against HSE06": {"on_each_member's_sign": {"agree": 3, "disagree": 0}, "on_each_pair's_order": {"agree": 3, "disagree": 0}, "mean_difference": -0.05, "mean_absolute_difference_as_percent_of_the_mean_size": 2.4, "mean_absolute_difference_in_changes_between_members_as_percent_of_their_mean_size": 0.0}, "r²SCAN against HSE06": {"on_each_member's_sign": {"agree": 2, "disagree": 0}, "on_each_pair's_order": {"agree": 1, "disagree": 0}, "mean_difference": 0.845, "mean_absolute_difference_as_percent_of_the_mean_size": 39.6, "mean_absolute_difference_in_changes_between_members_as_percent_of_their_mean_size": 1.8}}}, {"quantity": "the mean over sites of the trapped electrons' Kohn–Sham level, where it's the highest filled one, at charge −1, from the conduction edge, in eV", "methods_and_checks": [{"for": ["In:Ga:Mg = 1:1:1, in cells of 154 atoms, cooled at 30 K/ps", "In:Ga:Sn = 1:1:1, in cells of 152 atoms, cooled at 30 K/ps"], "about": "Plane-wave PAW DFT, in periodic amorphous cells of 52 to 72 metal atoms that a learned potential quenched and r²SCAN relaxed. r²SCAN found the structures, and the hybrids are single points there. DD-PBE0 has 1/ε∞ of exact exchange, and HISS is a double range-separated hybrid. \"HSE06, relaxed\" is no single point, but has each structure converged again in HSE06. At each charge DFT relaxed starting structures about the site, and for a full shell that stayed there a learned potential proposed more. The lowest form at the site was taken, which needn't be the lowest in the cell. Where hops were searched, it then settled, step by step, into any lower minimum that it reaches with its electrons kept, either over less than 0.2 eV or, if that minimum is no hop away, by a way no higher than its lowest hop. Values are for the settled form unless they say otherwise. H was searched throughout one sphere, of radius 3.5 Å about an O, so its forms lie at different places. At +1 it's a hydroxyl. At −1 it was searched as H⁻ on metal, and separately as a hydroxyl beside two electrons that metals trap within 4.2 Å of the H, and a level takes the lower of those in each method unless it says otherwise. That second search mostly began by drawing two metals together as the O between them made way, or by making room for a lone pair on any Sn, Sb or Ge. It had no learned potential, hops or settling, so how fast its form arises is unknown, and charge 0 wasn't started from it. A formation energy has the Fermi level at the conduction edge, counts O from ½O₂ and H from ½H₂ at rest, and has Kumagai and Oba's correction for a charge's images. A level (q/q′) is the Fermi level at which those charges tie. Levels are counted from the same method's conduction edge in the perfect cell, with its atoms at rest, so a negative one is in the gap and a positive one in the band. A site that has no such form, as one that traps nothing, has no value. Two sites of a cell that give the same values, as where they lead to one form, count once. The methods share their sites, so they can agree on a difference that is only the sites' scatter, and the margin is only about one standard error of a difference. A random sample of defects was repeated, across some tens of amorphous oxides of In or Sn with various other cations. From each method's conduction edge, 136 levels lay on average 0.53 eV higher in r²SCAN than in the RPA with G₀W₀'s edge, and 0.38 higher in HSE06 (20 and 14% of G₀W₀'s gap). DD-PBE0's and HISS's differed from the RPA's by 2 and 4% of it (root mean squares), though their gaps are 19 and 23% wider. None of those was a one-electron level, or that of a hydroxyl's own search. Shallow forms may ionise in a larger cell. Nothing that this method gives for defects in this film has been checked against measurements. Against six measured amorphous oxides with Sn or Mg, HSE06's gaps were on average 31% too narrow, and HISS's and DD-PBE0's 12 and 15% off (root mean squares). What follows is of the same method in oxides of In, Ga and Zn alone. We found no measured thermodynamic level or formation energy of this defect in an amorphous film, so those and their trends with composition are unchecked. r²SCAN and HSE06 make H a shallow donor in crystalline ZnO, In₂O₃ and β-Ga₂O₃, as H or muonium is observed to be, while DD-PBE0 and HISS put its (+1/−1) level 0.3 eV under β-Ga₂O₃'s conduction edge. In dense amorphous InGaZnO₄ each method makes the lowest H⁺ stabler than the lowest H⁻ up to the conduction edge, in all eight cells, and in HSE06 no neutral atom was stable at any of 58 sites, as measured carriers and muons imply. A hydroxyl beside two trapped electrons, which was searched after that check, is stabler than the cell's lowest H⁺ at the edge in one of them in DD-PBE0 and HISS, and in none in r²SCAN or HSE06. With no bar set, H⁻'s filled level there (at the 50 or so sites where it stood out from the valence band) was on average 27% shallower in HSE06 than a measured state that grows with H but may be OH's, and 3 to 6% deeper in HISS and DD-PBE0. Five of hydrogen's harmonic wavenumbers in crystalline ZnO and In₂O₃ were 5.3% from measured ones in r²SCAN (root mean square, with the stretches' anharmonicity taken out), which just misses our bar of 5%. HSE06's gap of amorphous InGaZnO₄ is 21% under measured ones, and DD-PBE0's and HISS's are 8 to 9% over."}, {"for": ["In:Ga:Zn = 1:1:1, in cells of 168 atoms, cooled at 10 K/ps"], "about": "Plane-wave PAW DFT, in periodic amorphous cells of about 72 metal atoms that a learned potential quenched and r²SCAN relaxed. r²SCAN found the structures, and the hybrids are single points there. DD-PBE0 has 1/ε∞ of exact exchange, and HISS is a double range-separated hybrid. \"HSE06, relaxed\" is no single point, but has each structure converged again in HSE06. At each charge DFT relaxed starting structures about the site, and for a full shell that stayed there a learned potential proposed more. The lowest form at the site was taken, which needn't be the lowest in the cell. Where hops were searched, it then settled, step by step, into any lower minimum that it reaches with its electrons kept, either over less than 0.2 eV or, if that minimum is no hop away, by a way no higher than its lowest hop. Values are for the settled form unless they say otherwise. H was searched throughout one sphere, of radius 3.5 Å about an O, so its forms lie at different places. At +1 it's a hydroxyl. At −1 it was searched as H⁻ on metal, and separately as a hydroxyl beside two electrons that metals trap within 4.2 Å of the H, and a level takes the lower of those in each method unless it says otherwise. That second search mostly began by drawing two metals together as the O between them made way. It had no learned potential, hops or settling, so how fast its form arises is unknown, and charge 0 wasn't started from it. A formation energy has the Fermi level at the conduction edge, counts O from ½O₂ and H from ½H₂ at rest, and has Kumagai and Oba's correction for a charge's images. A level (q/q′) is the Fermi level at which those charges tie. Levels are counted from the same method's conduction edge in the perfect cell, with its atoms at rest, so a negative one is in the gap and a positive one in the band. A site that has no such form, as one that traps nothing, has no value. Two sites of a cell that give the same values, as where they lead to one form, count once. The methods share their sites, so they can agree on a difference that is only the sites' scatter, and the margin is only about one standard error of a difference. From each method's conduction edge, 29 levels lay on average 0.57 eV higher in r²SCAN than in the RPA with G₀W₀'s edge, and 0.40 higher in HSE06 (19 and 14% of G₀W₀'s gap). DD-PBE0's and HISS's differed from the RPA's by 2 and 5% of it (root mean squares), though their gaps are 17% wider. In a larger sample r²SCAN's offset from the RPA was about 60% greater in Ga₂O₃ than in In-rich films, and HSE06's 35% (from seven and eight levels), so both probably understate a fall in levels with Ga. Shallow forms may ionise in a larger cell, and are commonest in films with little Ga. We found no measured thermodynamic level or formation energy of this defect in an amorphous film, so those and their trends with composition are unchecked. r²SCAN and HSE06 make H a shallow donor in crystalline ZnO, In₂O₃ and β-Ga₂O₃, as H or muonium is observed to be, while DD-PBE0 and HISS put its (+1/−1) level 0.3 eV under β-Ga₂O₃'s conduction edge. In dense amorphous InGaZnO₄ each method makes the lowest H⁺ stabler than the lowest H⁻ up to the conduction edge, in all eight cells, and in HSE06 no neutral atom was stable at any of 58 sites, as measured carriers and muons imply. A hydroxyl beside two trapped electrons, which was searched after that check, is stabler than the cell's lowest H⁺ at the edge in one of them in DD-PBE0 and HISS, and in none in r²SCAN or HSE06. With no bar set, H⁻'s filled level there (at the 50 or so sites where it stood out from the valence band) was on average 27% shallower in HSE06 than a measured state that grows with H but may be OH's, and 3 to 6% deeper in HISS and DD-PBE0. Five of hydrogen's harmonic wavenumbers in crystalline ZnO and In₂O₃ were 5.3% from measured ones in r²SCAN (root mean square, with the stretches' anharmonicity taken out), which just misses our bar of 5%. HSE06's gap of amorphous InGaZnO₄ is 21% under measured ones, and DD-PBE0's and HISS's are 8 to 9% over."}], "members": [{"member": "In:Ga:Mg = 1:1:1, in cells of 154 atoms, cooled at 30 K/ps", "note": "Over 16 of 18 sites, with a standard error of about 0.12. It leaves out any site whose level is buried in the valence band in one of these methods, and so may be too shallow. At 2 of those 16 sites it rests on a form that is shallow in r²SCAN, with a filled level over the conduction edge or within 0.3 eV of it, and half or more of such forms ionised in a larger cell of an In–Ga–Zn oxide.", "r²SCAN": -0.78, "HSE06": -1.37, "DD-PBE0": -2.4, "HISS": -1.9, "HSE06, relaxed": -1.46}, {"member": "In:Ga:Zn = 1:1:1, in cells of 168 atoms, cooled at 10 K/ps", "note": "Over 59 of 64 sites, with a standard error of about 0.06. It leaves out any site whose level is buried in the valence band in one of these methods, and so may be too shallow. At 25 of those 59 sites it rests on a form that is shallow in r²SCAN, with a filled level over the conduction edge or within 0.3 eV of it, and half or more of such forms ionised in a larger cell.", "r²SCAN": -0.37, "HSE06": -0.94, "DD-PBE0": -1.77, "HISS": -1.42, "HSE06, relaxed": -1.06}, {"member": "In:Ga:Sn = 1:1:1, in cells of 152 atoms, cooled at 30 K/ps", "note": "Over 12 of 12 sites, with a standard error of about 0.11. It leaves out any site whose level is buried in the valence band in one of these methods, and so may be too shallow. At 5 of those 12 sites it rests on a form that is shallow in r²SCAN, with a filled level over the conduction edge or within 0.3 eV of it, and half or more of such forms ionised in a larger cell of an In–Ga–Zn oxide.", "r²SCAN": -0.41, "HSE06": -0.99, "DD-PBE0": -1.79, "HISS": -1.55, "HSE06, relaxed": -1.12}], "agreement": {"margin": 0.16, "all methods": {"on_each_member's_sign": {"agree": 3, "disagree": 0}, "on_each_pair's_order": {"agree": 2, "disagree": 0, "too_close_to_tell": 1}}, "HSE06 against r²SCAN": {"on_each_member's_sign": {"agree": 3, "disagree": 0}, "on_each_pair's_order": {"agree": 2, "disagree": 0, "too_close_to_tell": 1}, "mean_difference": -0.58, "mean_absolute_difference_as_percent_of_the_mean_size": 111.5, "mean_absolute_difference_in_changes_between_members_as_percent_of_their_mean_size": 4.9}, "DD-PBE0 against r²SCAN": {"on_each_member's_sign": {"agree": 3, "disagree": 0}, "on_each_pair's_order": {"agree": 2, "disagree": 0, "too_close_to_tell": 1}, "mean_difference": -1.47, "mean_absolute_difference_as_percent_of_the_mean_size": 282.1, "mean_absolute_difference_in_changes_between_members_as_percent_of_their_mean_size": 58.5}, "HISS against r²SCAN": {"on_each_member's_sign": {"agree": 3, "disagree": 0}, "on_each_pair's_order": {"agree": 2, "disagree": 0, "too_close_to_tell": 1}, "mean_difference": -1.1, "mean_absolute_difference_as_percent_of_the_mean_size": 212.2, "mean_absolute_difference_in_changes_between_members_as_percent_of_their_mean_size": 22.0}, "HSE06, relaxed against r²SCAN": {"on_each_member's_sign": {"agree": 3, "disagree": 0}, "on_each_pair's_order": {"agree": 2, "disagree": 0, "too_close_to_tell": 1}, "mean_difference": -0.693, "mean_absolute_difference_as_percent_of_the_mean_size": 133.3, "mean_absolute_difference_in_changes_between_members_as_percent_of_their_mean_size": 7.3}}}, {"quantity": "the mean over sites of the level (+1/−1) from the conduction edge with H⁻ alone at −1, in eV", "methods_and_checks": [{"for": ["In:Ga:Mg = 1:1:1, in cells of 154 atoms, cooled at 30 K/ps", "In:Ga:Sn = 1:1:1, in cells of 152 atoms, cooled at 30 K/ps"], "about": "Plane-wave PAW DFT, in periodic amorphous cells of 52 to 72 metal atoms that a learned potential quenched and r²SCAN relaxed. r²SCAN found the structures, and the hybrids are single points there. DD-PBE0 has 1/ε∞ of exact exchange, and HISS is a double range-separated hybrid. \"HSE06, relaxed\" is no single point, but has each structure converged again in HSE06. At each charge DFT relaxed starting structures about the site, and for a full shell that stayed there a learned potential proposed more. The lowest form at the site was taken, which needn't be the lowest in the cell. Where hops were searched, it then settled, step by step, into any lower minimum that it reaches with its electrons kept, either over less than 0.2 eV or, if that minimum is no hop away, by a way no higher than its lowest hop. Values are for the settled form unless they say otherwise. H was searched throughout one sphere, of radius 3.5 Å about an O, so its forms lie at different places. At +1 it's a hydroxyl. At −1 it was searched as H⁻ on metal, and separately as a hydroxyl beside two electrons that metals trap within 4.2 Å of the H, and a level takes the lower of those in each method unless it says otherwise. That second search mostly began by drawing two metals together as the O between them made way, or by making room for a lone pair on any Sn, Sb or Ge. It had no learned potential, hops or settling, so how fast its form arises is unknown, and charge 0 wasn't started from it. A formation energy has the Fermi level at the conduction edge, counts O from ½O₂ and H from ½H₂ at rest, and has Kumagai and Oba's correction for a charge's images. A level (q/q′) is the Fermi level at which those charges tie. Levels are counted from the same method's conduction edge in the perfect cell, with its atoms at rest, so a negative one is in the gap and a positive one in the band. A site that has no such form, as one that traps nothing, has no value. Two sites of a cell that give the same values, as where they lead to one form, count once. The methods share their sites, so they can agree on a difference that is only the sites' scatter, and the margin is only about one standard error of a difference. A random sample of defects was repeated, across some tens of amorphous oxides of In or Sn with various other cations. From each method's conduction edge, 136 levels lay on average 0.53 eV higher in r²SCAN than in the RPA with G₀W₀'s edge, and 0.38 higher in HSE06 (20 and 14% of G₀W₀'s gap). DD-PBE0's and HISS's differed from the RPA's by 2 and 4% of it (root mean squares), though their gaps are 19 and 23% wider. None of those was a one-electron level, or that of a hydroxyl's own search. Shallow forms may ionise in a larger cell. Nothing that this method gives for defects in this film has been checked against measurements. Against six measured amorphous oxides with Sn or Mg, HSE06's gaps were on average 31% too narrow, and HISS's and DD-PBE0's 12 and 15% off (root mean squares). What follows is of the same method in oxides of In, Ga and Zn alone. We found no measured thermodynamic level or formation energy of this defect in an amorphous film, so those and their trends with composition are unchecked. r²SCAN and HSE06 make H a shallow donor in crystalline ZnO, In₂O₃ and β-Ga₂O₃, as H or muonium is observed to be, while DD-PBE0 and HISS put its (+1/−1) level 0.3 eV under β-Ga₂O₃'s conduction edge. In dense amorphous InGaZnO₄ each method makes the lowest H⁺ stabler than the lowest H⁻ up to the conduction edge, in all eight cells, and in HSE06 no neutral atom was stable at any of 58 sites, as measured carriers and muons imply. A hydroxyl beside two trapped electrons, which was searched after that check, is stabler than the cell's lowest H⁺ at the edge in one of them in DD-PBE0 and HISS, and in none in r²SCAN or HSE06. With no bar set, H⁻'s filled level there (at the 50 or so sites where it stood out from the valence band) was on average 27% shallower in HSE06 than a measured state that grows with H but may be OH's, and 3 to 6% deeper in HISS and DD-PBE0. Five of hydrogen's harmonic wavenumbers in crystalline ZnO and In₂O₃ were 5.3% from measured ones in r²SCAN (root mean square, with the stretches' anharmonicity taken out), which just misses our bar of 5%. HSE06's gap of amorphous InGaZnO₄ is 21% under measured ones, and DD-PBE0's and HISS's are 8 to 9% over."}, {"for": ["In:Ga:Zn = 1:1:1, in cells of 168 atoms, cooled at 10 K/ps"], "about": "Plane-wave PAW DFT, in periodic amorphous cells of about 72 metal atoms that a learned potential quenched and r²SCAN relaxed. r²SCAN found the structures, and the hybrids are single points there. DD-PBE0 has 1/ε∞ of exact exchange, and HISS is a double range-separated hybrid. \"HSE06, relaxed\" is no single point, but has each structure converged again in HSE06. At each charge DFT relaxed starting structures about the site, and for a full shell that stayed there a learned potential proposed more. The lowest form at the site was taken, which needn't be the lowest in the cell. Where hops were searched, it then settled, step by step, into any lower minimum that it reaches with its electrons kept, either over less than 0.2 eV or, if that minimum is no hop away, by a way no higher than its lowest hop. Values are for the settled form unless they say otherwise. H was searched throughout one sphere, of radius 3.5 Å about an O, so its forms lie at different places. At +1 it's a hydroxyl. At −1 it was searched as H⁻ on metal, and separately as a hydroxyl beside two electrons that metals trap within 4.2 Å of the H, and a level takes the lower of those in each method unless it says otherwise. That second search mostly began by drawing two metals together as the O between them made way. It had no learned potential, hops or settling, so how fast its form arises is unknown, and charge 0 wasn't started from it. A formation energy has the Fermi level at the conduction edge, counts O from ½O₂ and H from ½H₂ at rest, and has Kumagai and Oba's correction for a charge's images. A level (q/q′) is the Fermi level at which those charges tie. Levels are counted from the same method's conduction edge in the perfect cell, with its atoms at rest, so a negative one is in the gap and a positive one in the band. A site that has no such form, as one that traps nothing, has no value. Two sites of a cell that give the same values, as where they lead to one form, count once. The methods share their sites, so they can agree on a difference that is only the sites' scatter, and the margin is only about one standard error of a difference. From each method's conduction edge, 29 levels lay on average 0.57 eV higher in r²SCAN than in the RPA with G₀W₀'s edge, and 0.40 higher in HSE06 (19 and 14% of G₀W₀'s gap). DD-PBE0's and HISS's differed from the RPA's by 2 and 5% of it (root mean squares), though their gaps are 17% wider. In a larger sample r²SCAN's offset from the RPA was about 60% greater in Ga₂O₃ than in In-rich films, and HSE06's 35% (from seven and eight levels), so both probably understate a fall in levels with Ga. Shallow forms may ionise in a larger cell, and are commonest in films with little Ga. We found no measured thermodynamic level or formation energy of this defect in an amorphous film, so those and their trends with composition are unchecked. r²SCAN and HSE06 make H a shallow donor in crystalline ZnO, In₂O₃ and β-Ga₂O₃, as H or muonium is observed to be, while DD-PBE0 and HISS put its (+1/−1) level 0.3 eV under β-Ga₂O₃'s conduction edge. In dense amorphous InGaZnO₄ each method makes the lowest H⁺ stabler than the lowest H⁻ up to the conduction edge, in all eight cells, and in HSE06 no neutral atom was stable at any of 58 sites, as measured carriers and muons imply. A hydroxyl beside two trapped electrons, which was searched after that check, is stabler than the cell's lowest H⁺ at the edge in one of them in DD-PBE0 and HISS, and in none in r²SCAN or HSE06. With no bar set, H⁻'s filled level there (at the 50 or so sites where it stood out from the valence band) was on average 27% shallower in HSE06 than a measured state that grows with H but may be OH's, and 3 to 6% deeper in HISS and DD-PBE0. Five of hydrogen's harmonic wavenumbers in crystalline ZnO and In₂O₃ were 5.3% from measured ones in r²SCAN (root mean square, with the stretches' anharmonicity taken out), which just misses our bar of 5%. HSE06's gap of amorphous InGaZnO₄ is 21% under measured ones, and DD-PBE0's and HISS's are 8 to 9% over."}], "members": [{"member": "In:Ga:Mg = 1:1:1, in cells of 154 atoms, cooled at 30 K/ps", "note": "Over 18 of 18 sites, with a standard error of about 0.04.", "r²SCAN": 0.69, "HSE06": 0.54, "DD-PBE0": 0.04, "HISS": 0.19, "HSE06, relaxed": 0.5}, {"member": "In:Ga:Zn = 1:1:1, in cells of 168 atoms, cooled at 10 K/ps", "note": "Over 61 of 64 sites, with a standard error of about 0.02.", "r²SCAN": 1.07, "HSE06": 0.92, "DD-PBE0": 0.52, "HISS": 0.58, "HSE06, relaxed": 0.88}, {"member": "In:Ga:Sn = 1:1:1, in cells of 152 atoms, cooled at 30 K/ps", "note": "Over 11 of 12 sites, with a standard error of about 0.06.", "r²SCAN": 1.37, "HSE06": 1.23, "DD-PBE0": 0.84, "HISS": 0.85, "HSE06, relaxed": 1.17}], "agreement": {"margin": 0.08, "all methods": {"on_each_member's_sign": {"agree": 2, "disagree": 0, "too_close_to_tell": 1}, "on_each_pair's_order": {"agree": 3, "disagree": 0}}, "HSE06 against r²SCAN": {"on_each_member's_sign": {"agree": 3, "disagree": 0}, "on_each_pair's_order": {"agree": 3, "disagree": 0}, "mean_difference": -0.147, "mean_absolute_difference_as_percent_of_the_mean_size": 14.1, "mean_absolute_difference_in_changes_between_members_as_percent_of_their_mean_size": 1.5}, "DD-PBE0 against r²SCAN": {"on_each_member's_sign": {"agree": 2, "disagree": 0, "too_close_to_tell": 1}, "on_each_pair's_order": {"agree": 3, "disagree": 0}, "mean_difference": -0.577, "mean_absolute_difference_as_percent_of_the_mean_size": 55.3, "mean_absolute_difference_in_changes_between_members_as_percent_of_their_mean_size": 17.6}, "HISS against r²SCAN": {"on_each_member's_sign": {"agree": 3, "disagree": 0}, "on_each_pair's_order": {"agree": 3, "disagree": 0}, "mean_difference": -0.503, "mean_absolute_difference_as_percent_of_the_mean_size": 48.2, "mean_absolute_difference_in_changes_between_members_as_percent_of_their_mean_size": 4.4}, "HSE06, relaxed against r²SCAN": {"on_each_member's_sign": {"agree": 3, "disagree": 0}, "on_each_pair's_order": {"agree": 3, "disagree": 0}, "mean_difference": -0.193, "mean_absolute_difference_as_percent_of_the_mean_size": 18.5, "mean_absolute_difference_in_changes_between_members_as_percent_of_their_mean_size": 1.5}}}, {"quantity": "the mean over sites of the formation energy at charge −1 with H⁻ alone, in eV", "methods_and_checks": [{"for": ["In:Ga:Mg = 1:1:1, in cells of 154 atoms, cooled at 30 K/ps", "In:Ga:Sn = 1:1:1, in cells of 152 atoms, cooled at 30 K/ps"], "about": "Plane-wave PAW DFT, in periodic amorphous cells of 52 to 72 metal atoms that a learned potential quenched and r²SCAN relaxed. r²SCAN found the structures, and the hybrids are single points there. DD-PBE0 has 1/ε∞ of exact exchange, and HISS is a double range-separated hybrid. \"HSE06, relaxed\" is no single point, but has each structure converged again in HSE06. At each charge DFT relaxed starting structures about the site, and for a full shell that stayed there a learned potential proposed more. The lowest form at the site was taken, which needn't be the lowest in the cell. Where hops were searched, it then settled, step by step, into any lower minimum that it reaches with its electrons kept, either over less than 0.2 eV or, if that minimum is no hop away, by a way no higher than its lowest hop. Values are for the settled form unless they say otherwise. H was searched throughout one sphere, of radius 3.5 Å about an O, so its forms lie at different places. At +1 it's a hydroxyl. At −1 it was searched as H⁻ on metal, and separately as a hydroxyl beside two electrons that metals trap within 4.2 Å of the H, and a level takes the lower of those in each method unless it says otherwise. That second search mostly began by drawing two metals together as the O between them made way, or by making room for a lone pair on any Sn, Sb or Ge. It had no learned potential, hops or settling, so how fast its form arises is unknown, and charge 0 wasn't started from it. A formation energy has the Fermi level at the conduction edge, counts O from ½O₂ and H from ½H₂ at rest, and has Kumagai and Oba's correction for a charge's images. A level (q/q′) is the Fermi level at which those charges tie. Levels are counted from the same method's conduction edge in the perfect cell, with its atoms at rest, so a negative one is in the gap and a positive one in the band. A site that has no such form, as one that traps nothing, has no value. Two sites of a cell that give the same values, as where they lead to one form, count once. The methods share their sites, so they can agree on a difference that is only the sites' scatter, and the margin is only about one standard error of a difference. A random sample of defects was repeated, across some tens of amorphous oxides of In or Sn with various other cations. From each method's conduction edge, 136 levels lay on average 0.53 eV higher in r²SCAN than in the RPA with G₀W₀'s edge, and 0.38 higher in HSE06 (20 and 14% of G₀W₀'s gap). DD-PBE0's and HISS's differed from the RPA's by 2 and 4% of it (root mean squares), though their gaps are 19 and 23% wider. None of those was a one-electron level, or that of a hydroxyl's own search. Shallow forms may ionise in a larger cell. Nothing that this method gives for defects in this film has been checked against measurements. Against six measured amorphous oxides with Sn or Mg, HSE06's gaps were on average 31% too narrow, and HISS's and DD-PBE0's 12 and 15% off (root mean squares). What follows is of the same method in oxides of In, Ga and Zn alone. We found no measured thermodynamic level or formation energy of this defect in an amorphous film, so those and their trends with composition are unchecked. r²SCAN and HSE06 make H a shallow donor in crystalline ZnO, In₂O₃ and β-Ga₂O₃, as H or muonium is observed to be, while DD-PBE0 and HISS put its (+1/−1) level 0.3 eV under β-Ga₂O₃'s conduction edge. In dense amorphous InGaZnO₄ each method makes the lowest H⁺ stabler than the lowest H⁻ up to the conduction edge, in all eight cells, and in HSE06 no neutral atom was stable at any of 58 sites, as measured carriers and muons imply. A hydroxyl beside two trapped electrons, which was searched after that check, is stabler than the cell's lowest H⁺ at the edge in one of them in DD-PBE0 and HISS, and in none in r²SCAN or HSE06. With no bar set, H⁻'s filled level there (at the 50 or so sites where it stood out from the valence band) was on average 27% shallower in HSE06 than a measured state that grows with H but may be OH's, and 3 to 6% deeper in HISS and DD-PBE0. Five of hydrogen's harmonic wavenumbers in crystalline ZnO and In₂O₃ were 5.3% from measured ones in r²SCAN (root mean square, with the stretches' anharmonicity taken out), which just misses our bar of 5%. HSE06's gap of amorphous InGaZnO₄ is 21% under measured ones, and DD-PBE0's and HISS's are 8 to 9% over."}, {"for": ["In:Ga:Zn = 1:1:1, in cells of 168 atoms, cooled at 10 K/ps"], "about": "Plane-wave PAW DFT, in periodic amorphous cells of about 72 metal atoms that a learned potential quenched and r²SCAN relaxed. r²SCAN found the structures, and the hybrids are single points there. DD-PBE0 has 1/ε∞ of exact exchange, and HISS is a double range-separated hybrid. \"HSE06, relaxed\" is no single point, but has each structure converged again in HSE06. At each charge DFT relaxed starting structures about the site, and for a full shell that stayed there a learned potential proposed more. The lowest form at the site was taken, which needn't be the lowest in the cell. Where hops were searched, it then settled, step by step, into any lower minimum that it reaches with its electrons kept, either over less than 0.2 eV or, if that minimum is no hop away, by a way no higher than its lowest hop. Values are for the settled form unless they say otherwise. H was searched throughout one sphere, of radius 3.5 Å about an O, so its forms lie at different places. At +1 it's a hydroxyl. At −1 it was searched as H⁻ on metal, and separately as a hydroxyl beside two electrons that metals trap within 4.2 Å of the H, and a level takes the lower of those in each method unless it says otherwise. That second search mostly began by drawing two metals together as the O between them made way. It had no learned potential, hops or settling, so how fast its form arises is unknown, and charge 0 wasn't started from it. A formation energy has the Fermi level at the conduction edge, counts O from ½O₂ and H from ½H₂ at rest, and has Kumagai and Oba's correction for a charge's images. A level (q/q′) is the Fermi level at which those charges tie. Levels are counted from the same method's conduction edge in the perfect cell, with its atoms at rest, so a negative one is in the gap and a positive one in the band. A site that has no such form, as one that traps nothing, has no value. Two sites of a cell that give the same values, as where they lead to one form, count once. The methods share their sites, so they can agree on a difference that is only the sites' scatter, and the margin is only about one standard error of a difference. From each method's conduction edge, 29 levels lay on average 0.57 eV higher in r²SCAN than in the RPA with G₀W₀'s edge, and 0.40 higher in HSE06 (19 and 14% of G₀W₀'s gap). DD-PBE0's and HISS's differed from the RPA's by 2 and 5% of it (root mean squares), though their gaps are 17% wider. In a larger sample r²SCAN's offset from the RPA was about 60% greater in Ga₂O₃ than in In-rich films, and HSE06's 35% (from seven and eight levels), so both probably understate a fall in levels with Ga. Shallow forms may ionise in a larger cell, and are commonest in films with little Ga. We found no measured thermodynamic level or formation energy of this defect in an amorphous film, so those and their trends with composition are unchecked. r²SCAN and HSE06 make H a shallow donor in crystalline ZnO, In₂O₃ and β-Ga₂O₃, as H or muonium is observed to be, while DD-PBE0 and HISS put its (+1/−1) level 0.3 eV under β-Ga₂O₃'s conduction edge. In dense amorphous InGaZnO₄ each method makes the lowest H⁺ stabler than the lowest H⁻ up to the conduction edge, in all eight cells, and in HSE06 no neutral atom was stable at any of 58 sites, as measured carriers and muons imply. A hydroxyl beside two trapped electrons, which was searched after that check, is stabler than the cell's lowest H⁺ at the edge in one of them in DD-PBE0 and HISS, and in none in r²SCAN or HSE06. With no bar set, H⁻'s filled level there (at the 50 or so sites where it stood out from the valence band) was on average 27% shallower in HSE06 than a measured state that grows with H but may be OH's, and 3 to 6% deeper in HISS and DD-PBE0. Five of hydrogen's harmonic wavenumbers in crystalline ZnO and In₂O₃ were 5.3% from measured ones in r²SCAN (root mean square, with the stretches' anharmonicity taken out), which just misses our bar of 5%. HSE06's gap of amorphous InGaZnO₄ is 21% under measured ones, and DD-PBE0's and HISS's are 8 to 9% over."}], "members": [{"member": "In:Ga:Mg = 1:1:1, in cells of 154 atoms, cooled at 30 K/ps", "note": "Over 18 of 18 sites, with a standard error of about 0.06.", "r²SCAN": 0.95, "HSE06": 0.81, "DD-PBE0": 0.3, "HISS": 0.45, "HSE06, relaxed": 0.77}, {"member": "In:Ga:Zn = 1:1:1, in cells of 168 atoms, cooled at 10 K/ps", "note": "Over 60 of 64 sites, with a standard error of about 0.04.", "r²SCAN": 1.22, "HSE06": 1.08, "DD-PBE0": 0.67, "HISS": 0.73, "HSE06, relaxed": 1.05}, {"member": "In:Ga:Sn = 1:1:1, in cells of 152 atoms, cooled at 30 K/ps", "note": "Over 11 of 12 sites, with a standard error of about 0.10.", "r²SCAN": 1.56, "HSE06": 1.4, "DD-PBE0": 1.01, "HISS": 0.98, "HSE06, relaxed": 1.37}], "agreement": {"margin": 0.14, "all methods": {"on_each_member's_sign": {"agree": 3, "disagree": 0}, "on_each_pair's_order": {"agree": 3, "disagree": 0}}, "HSE06 against r²SCAN": {"on_each_member's_sign": {"agree": 3, "disagree": 0}, "on_each_pair's_order": {"agree": 3, "disagree": 0}, "mean_difference": -0.147, "mean_absolute_difference_as_percent_of_the_mean_size": 11.8, "mean_absolute_difference_in_changes_between_members_as_percent_of_their_mean_size": 3.3}, "DD-PBE0 against r²SCAN": {"on_each_member's_sign": {"agree": 3, "disagree": 0}, "on_each_pair's_order": {"agree": 3, "disagree": 0}, "mean_difference": -0.583, "mean_absolute_difference_as_percent_of_the_mean_size": 46.9, "mean_absolute_difference_in_changes_between_members_as_percent_of_their_mean_size": 16.4}, "HISS against r²SCAN": {"on_each_member's_sign": {"agree": 3, "disagree": 0}, "on_each_pair's_order": {"agree": 3, "disagree": 0}, "mean_difference": -0.523, "mean_absolute_difference_as_percent_of_the_mean_size": 42.1, "mean_absolute_difference_in_changes_between_members_as_percent_of_their_mean_size": 14.8}, "HSE06, relaxed against r²SCAN": {"on_each_member's_sign": {"agree": 3, "disagree": 0}, "on_each_pair's_order": {"agree": 3, "disagree": 0}, "mean_difference": -0.18, "mean_absolute_difference_as_percent_of_the_mean_size": 14.5, "mean_absolute_difference_in_changes_between_members_as_percent_of_their_mean_size": 3.3}}}, {"quantity": "the mean over sites of the energy at charge −1 of the hydroxyl beside trapped electrons, over H⁻'s, in eV", "methods_and_checks": [{"for": ["In:Ga:Mg = 1:1:1, in cells of 154 atoms, cooled at 30 K/ps", "In:Ga:Sn = 1:1:1, in cells of 152 atoms, cooled at 30 K/ps"], "about": "Plane-wave PAW DFT, in periodic amorphous cells of 52 to 72 metal atoms that a learned potential quenched and r²SCAN relaxed. r²SCAN found the structures, and the hybrids are single points there. DD-PBE0 has 1/ε∞ of exact exchange, and HISS is a double range-separated hybrid. \"HSE06, relaxed\" is no single point, but has each structure converged again in HSE06. At each charge DFT relaxed starting structures about the site, and for a full shell that stayed there a learned potential proposed more. The lowest form at the site was taken, which needn't be the lowest in the cell. Where hops were searched, it then settled, step by step, into any lower minimum that it reaches with its electrons kept, either over less than 0.2 eV or, if that minimum is no hop away, by a way no higher than its lowest hop. Values are for the settled form unless they say otherwise. H was searched throughout one sphere, of radius 3.5 Å about an O, so its forms lie at different places. At +1 it's a hydroxyl. At −1 it was searched as H⁻ on metal, and separately as a hydroxyl beside two electrons that metals trap within 4.2 Å of the H, and a level takes the lower of those in each method unless it says otherwise. That second search mostly began by drawing two metals together as the O between them made way, or by making room for a lone pair on any Sn, Sb or Ge. It had no learned potential, hops or settling, so how fast its form arises is unknown, and charge 0 wasn't started from it. A formation energy has the Fermi level at the conduction edge, counts O from ½O₂ and H from ½H₂ at rest, and has Kumagai and Oba's correction for a charge's images. A level (q/q′) is the Fermi level at which those charges tie. Levels are counted from the same method's conduction edge in the perfect cell, with its atoms at rest, so a negative one is in the gap and a positive one in the band. A site that has no such form, as one that traps nothing, has no value. Two sites of a cell that give the same values, as where they lead to one form, count once. The methods share their sites, so they can agree on a difference that is only the sites' scatter, and the margin is only about one standard error of a difference. A random sample of defects was repeated, across some tens of amorphous oxides of In or Sn with various other cations. From each method's conduction edge, 136 levels lay on average 0.53 eV higher in r²SCAN than in the RPA with G₀W₀'s edge, and 0.38 higher in HSE06 (20 and 14% of G₀W₀'s gap). DD-PBE0's and HISS's differed from the RPA's by 2 and 4% of it (root mean squares), though their gaps are 19 and 23% wider. None of those was a one-electron level, or that of a hydroxyl's own search. Shallow forms may ionise in a larger cell. Nothing that this method gives for defects in this film has been checked against measurements. Against six measured amorphous oxides with Sn or Mg, HSE06's gaps were on average 31% too narrow, and HISS's and DD-PBE0's 12 and 15% off (root mean squares). What follows is of the same method in oxides of In, Ga and Zn alone. We found no measured thermodynamic level or formation energy of this defect in an amorphous film, so those and their trends with composition are unchecked. r²SCAN and HSE06 make H a shallow donor in crystalline ZnO, In₂O₃ and β-Ga₂O₃, as H or muonium is observed to be, while DD-PBE0 and HISS put its (+1/−1) level 0.3 eV under β-Ga₂O₃'s conduction edge. In dense amorphous InGaZnO₄ each method makes the lowest H⁺ stabler than the lowest H⁻ up to the conduction edge, in all eight cells, and in HSE06 no neutral atom was stable at any of 58 sites, as measured carriers and muons imply. A hydroxyl beside two trapped electrons, which was searched after that check, is stabler than the cell's lowest H⁺ at the edge in one of them in DD-PBE0 and HISS, and in none in r²SCAN or HSE06. With no bar set, H⁻'s filled level there (at the 50 or so sites where it stood out from the valence band) was on average 27% shallower in HSE06 than a measured state that grows with H but may be OH's, and 3 to 6% deeper in HISS and DD-PBE0. Five of hydrogen's harmonic wavenumbers in crystalline ZnO and In₂O₃ were 5.3% from measured ones in r²SCAN (root mean square, with the stretches' anharmonicity taken out), which just misses our bar of 5%. HSE06's gap of amorphous InGaZnO₄ is 21% under measured ones, and DD-PBE0's and HISS's are 8 to 9% over."}, {"for": ["In:Ga:Zn = 1:1:1, in cells of 168 atoms, cooled at 10 K/ps"], "about": "Plane-wave PAW DFT, in periodic amorphous cells of about 72 metal atoms that a learned potential quenched and r²SCAN relaxed. r²SCAN found the structures, and the hybrids are single points there. DD-PBE0 has 1/ε∞ of exact exchange, and HISS is a double range-separated hybrid. \"HSE06, relaxed\" is no single point, but has each structure converged again in HSE06. At each charge DFT relaxed starting structures about the site, and for a full shell that stayed there a learned potential proposed more. The lowest form at the site was taken, which needn't be the lowest in the cell. Where hops were searched, it then settled, step by step, into any lower minimum that it reaches with its electrons kept, either over less than 0.2 eV or, if that minimum is no hop away, by a way no higher than its lowest hop. Values are for the settled form unless they say otherwise. H was searched throughout one sphere, of radius 3.5 Å about an O, so its forms lie at different places. At +1 it's a hydroxyl. At −1 it was searched as H⁻ on metal, and separately as a hydroxyl beside two electrons that metals trap within 4.2 Å of the H, and a level takes the lower of those in each method unless it says otherwise. That second search mostly began by drawing two metals together as the O between them made way. It had no learned potential, hops or settling, so how fast its form arises is unknown, and charge 0 wasn't started from it. A formation energy has the Fermi level at the conduction edge, counts O from ½O₂ and H from ½H₂ at rest, and has Kumagai and Oba's correction for a charge's images. A level (q/q′) is the Fermi level at which those charges tie. Levels are counted from the same method's conduction edge in the perfect cell, with its atoms at rest, so a negative one is in the gap and a positive one in the band. A site that has no such form, as one that traps nothing, has no value. Two sites of a cell that give the same values, as where they lead to one form, count once. The methods share their sites, so they can agree on a difference that is only the sites' scatter, and the margin is only about one standard error of a difference. From each method's conduction edge, 29 levels lay on average 0.57 eV higher in r²SCAN than in the RPA with G₀W₀'s edge, and 0.40 higher in HSE06 (19 and 14% of G₀W₀'s gap). DD-PBE0's and HISS's differed from the RPA's by 2 and 5% of it (root mean squares), though their gaps are 17% wider. In a larger sample r²SCAN's offset from the RPA was about 60% greater in Ga₂O₃ than in In-rich films, and HSE06's 35% (from seven and eight levels), so both probably understate a fall in levels with Ga. Shallow forms may ionise in a larger cell, and are commonest in films with little Ga. We found no measured thermodynamic level or formation energy of this defect in an amorphous film, so those and their trends with composition are unchecked. r²SCAN and HSE06 make H a shallow donor in crystalline ZnO, In₂O₃ and β-Ga₂O₃, as H or muonium is observed to be, while DD-PBE0 and HISS put its (+1/−1) level 0.3 eV under β-Ga₂O₃'s conduction edge. In dense amorphous InGaZnO₄ each method makes the lowest H⁺ stabler than the lowest H⁻ up to the conduction edge, in all eight cells, and in HSE06 no neutral atom was stable at any of 58 sites, as measured carriers and muons imply. A hydroxyl beside two trapped electrons, which was searched after that check, is stabler than the cell's lowest H⁺ at the edge in one of them in DD-PBE0 and HISS, and in none in r²SCAN or HSE06. With no bar set, H⁻'s filled level there (at the 50 or so sites where it stood out from the valence band) was on average 27% shallower in HSE06 than a measured state that grows with H but may be OH's, and 3 to 6% deeper in HISS and DD-PBE0. Five of hydrogen's harmonic wavenumbers in crystalline ZnO and In₂O₃ were 5.3% from measured ones in r²SCAN (root mean square, with the stretches' anharmonicity taken out), which just misses our bar of 5%. HSE06's gap of amorphous InGaZnO₄ is 21% under measured ones, and DD-PBE0's and HISS's are 8 to 9% over."}], "members": [{"member": "In:Ga:Mg = 1:1:1, in cells of 154 atoms, cooled at 30 K/ps", "note": "Over 16 of 18 sites, with a standard error of about 0.08. At 2 of those 16 sites it rests on a form that is shallow in r²SCAN, with a filled level over the conduction edge or within 0.3 eV of it, and half or more of such forms ionised in a larger cell of an In–Ga–Zn oxide.", "r²SCAN": -0.52, "HSE06": -0.59, "DD-PBE0": -0.54, "HISS": -0.45, "HSE06, relaxed": -0.6}, {"member": "In:Ga:Zn = 1:1:1, in cells of 168 atoms, cooled at 10 K/ps", "note": "Over 57 of 64 sites, with a standard error of about 0.06. At 23 of those 57 sites it rests on a form that is shallow in r²SCAN, with a filled level over the conduction edge or within 0.3 eV of it, and half or more of such forms ionised in a larger cell.", "r²SCAN": -0.36, "HSE06": -0.43, "DD-PBE0": -0.4, "HISS": -0.29, "HSE06, relaxed": -0.44}, {"member": "In:Ga:Sn = 1:1:1, in cells of 152 atoms, cooled at 30 K/ps", "note": "Over 11 of 12 sites, with a standard error of about 0.05. At 5 of those 11 sites it rests on a form that is shallow in r²SCAN, with a filled level over the conduction edge or within 0.3 eV of it, and half or more of such forms ionised in a larger cell of an In–Ga–Zn oxide.", "r²SCAN": -1.1, "HSE06": -1.1, "DD-PBE0": -1.08, "HISS": -0.93, "HSE06, relaxed": -1.12}], "agreement": {"margin": 0.12, "all methods": {"on_each_member's_sign": {"agree": 3, "disagree": 0}, "on_each_pair's_order": {"agree": 3, "disagree": 0}}, "HSE06 against r²SCAN": {"on_each_member's_sign": {"agree": 3, "disagree": 0}, "on_each_pair's_order": {"agree": 3, "disagree": 0}, "mean_difference": -0.0467, "mean_absolute_difference_as_percent_of_the_mean_size": 7.1, "mean_absolute_difference_in_changes_between_members_as_percent_of_their_mean_size": 9.5}, "DD-PBE0 against r²SCAN": {"on_each_member's_sign": {"agree": 3, "disagree": 0}, "on_each_pair's_order": {"agree": 3, "disagree": 0}, "mean_difference": -0.0133, "mean_absolute_difference_as_percent_of_the_mean_size": 4.0, "mean_absolute_difference_in_changes_between_members_as_percent_of_their_mean_size": 8.1}, "HISS against r²SCAN": {"on_each_member's_sign": {"agree": 3, "disagree": 0}, "on_each_pair's_order": {"agree": 3, "disagree": 0}, "mean_difference": 0.103, "mean_absolute_difference_as_percent_of_the_mean_size": 15.7, "mean_absolute_difference_in_changes_between_members_as_percent_of_their_mean_size": 13.5}, "HSE06, relaxed against r²SCAN": {"on_each_member's_sign": {"agree": 3, "disagree": 0}, "on_each_pair's_order": {"agree": 3, "disagree": 0}, "mean_difference": -0.06, "mean_absolute_difference_as_percent_of_the_mean_size": 9.1, "mean_absolute_difference_in_changes_between_members_as_percent_of_their_mean_size": 8.1}}}, {"quantity": "the mean over sites of the barrier of the lowest hop found at charge +1 (the proton moves to another O), in eV", "methods_and_checks": [{"for": ["In:Ga:Mg = 1:1:1, in cells of 154 atoms, cooled at 30 K/ps", "In:Ga:Sn = 1:1:1, in cells of 152 atoms, cooled at 30 K/ps"], "about": "Plane-wave PAW DFT, in periodic amorphous cells of 52 to 72 metal atoms that a learned potential quenched and r²SCAN relaxed. r²SCAN found the structures, and the hybrids are single points there. DD-PBE0 has 1/ε∞ of exact exchange, and HISS is a double range-separated hybrid. \"HSE06, relaxed\" is no single point, but has each structure converged again in HSE06. At each charge DFT relaxed starting structures about the site, and for a full shell that stayed there a learned potential proposed more. The lowest form at the site was taken, which needn't be the lowest in the cell. Where hops were searched, it then settled, step by step, into any lower minimum that it reaches with its electrons kept, either over less than 0.2 eV or, if that minimum is no hop away, by a way no higher than its lowest hop. Values are for the settled form unless they say otherwise. H was searched throughout one sphere, of radius 3.5 Å about an O, so its forms lie at different places. At +1 it's a hydroxyl. At −1 it was searched as H⁻ on metal, and separately as a hydroxyl beside two electrons that metals trap within 4.2 Å of the H, and a level takes the lower of those in each method unless it says otherwise. That second search mostly began by drawing two metals together as the O between them made way, or by making room for a lone pair on any Sn, Sb or Ge. It had no learned potential, hops or settling, so how fast its form arises is unknown, and charge 0 wasn't started from it. A hop moves an O or H by over 1.5 Å to another site, or changes what an H is bonded to. It keeps any trapped electrons at every minimum and saddle on its way, and in r²SCAN has a barrier back of at least 0.15 eV. Its barrier is r²SCAN's highest saddle over the start, with no zero-point energy or correction for images. Where it has several, those within 0.1 eV of that one were tested too, and some lower ones, as where its prefactor is large. Its rate adds the waiting time over any of them that lengthens the wait by a quarter or more in some method. An untested one may still be the slowest. A rate is along that one way, and counts no time in any minimum but the start. A hop's end may fall further. A single hop may be undone, so these aren't the activation energies of diffusion. A hop is a site's lowest of its sort in r²SCAN, even where the defect would sooner ionise. A site has no value where none of that sort was converged, and may have none where its search suggests a lower one, so those that have one needn't be typical. Nor has it one in a method in which the hop is shallow, with a filled level at its start or a counted saddle over the conduction edge or within 0.3 eV of it. Two sites of a cell that give the same values, as where they lead to one form, count once. The methods share their sites, so they can agree on a difference that is only the sites' scatter, and the margin is only about one standard error of a difference. A random sample of defects was repeated, across some tens of amorphous oxides of In or Sn with various other cations. Against the RPA at the same structures, 227 barriers differed by 14% of their mean in r²SCAN, 8% in HSE06, 7% in DD-PBE0 and 18% in HISS (root mean squares). On average r²SCAN's were 7% lower, and HISS's 7% higher. The following tests are of the same methods in amorphous In–Ga–Zn oxides, and not in this film. Converged again in cells eight times as large, in r²SCAN at the lower cutoff, 61 barriers moved by 0.10 eV (root mean square; 12% of their mean), and most where the defect rearranges the film widely. Nine more had saddles whose filled level lay over r²SCAN's conduction edge or within 0.3 eV of it, and at least four of those ionised. Even with their electrons kept at the defect, the nine fell by 25% on average (17% in HSE06 at those structures), and two by over 75%. Nothing that this method gives for defects in this film has been checked against measurements. Against six measured amorphous oxides with Sn or Mg, HSE06's gaps were on average 31% too narrow, and HISS's and DD-PBE0's 12 and 15% off (root mean squares). What follows is of the same method in oxides of In, Ga and Zn alone. We found no measurement of single hops in a film, or of H⁻'s, so only H⁺'s long-range diffusion was tested. For H⁺ in crystalline In₂O₃, HSE06's diffusivity at 450 °C was 6 times the measured one, within our bar of 30 times, but its activation energy was 44% (0.21 eV) too high, which misses our bar of 25%. In amorphous InGaZnO₄, HSE06's diffusivity (a geometric mean of eight cells) was off from four measured ones by a factor of 12 (from the logarithms' root mean square), within the bar of 30, being about 12 times too low at 100 °C and 19 times too high at 400. Its activation energy was 54% (0.44 eV) over the slope through those four, which misses the bar of 25%, and the other methods' were 46 to 68% over. The search was widened after the first comparison, in which HSE06 had a factor of 14 and 61%. The four are from one study, by way of a later paper's figure, of films rich in H whose ratio we took to be 1:1:1, and don't lie on one line: deuterium's slope up to 200 °C is 0.89 eV, and H's from 300 °C is 1.29. In crystalline ZnO, where we set no bar as measured slopes disagree, HSE06's diffusivity at 300 °C was about 85 times two measured ones, which traps may lower. Models of films' anneals and transistors' drift that were built on like calculations have missed their tests against measurements."}, {"for": ["In:Ga:Zn = 1:1:1, in cells of 168 atoms, cooled at 10 K/ps"], "about": "Plane-wave PAW DFT, in periodic amorphous cells of about 72 metal atoms that a learned potential quenched and r²SCAN relaxed. r²SCAN found the structures, and the hybrids are single points there. DD-PBE0 has 1/ε∞ of exact exchange, and HISS is a double range-separated hybrid. \"HSE06, relaxed\" is no single point, but has each structure converged again in HSE06. At each charge DFT relaxed starting structures about the site, and for a full shell that stayed there a learned potential proposed more. The lowest form at the site was taken, which needn't be the lowest in the cell. Where hops were searched, it then settled, step by step, into any lower minimum that it reaches with its electrons kept, either over less than 0.2 eV or, if that minimum is no hop away, by a way no higher than its lowest hop. Values are for the settled form unless they say otherwise. H was searched throughout one sphere, of radius 3.5 Å about an O, so its forms lie at different places. At +1 it's a hydroxyl. At −1 it was searched as H⁻ on metal, and separately as a hydroxyl beside two electrons that metals trap within 4.2 Å of the H, and a level takes the lower of those in each method unless it says otherwise. That second search mostly began by drawing two metals together as the O between them made way. It had no learned potential, hops or settling, so how fast its form arises is unknown, and charge 0 wasn't started from it. A hop moves an O or H by over 1.5 Å to another site, or changes what an H is bonded to. It keeps any trapped electrons at every minimum and saddle on its way, and in r²SCAN has a barrier back of at least 0.15 eV. Its barrier is r²SCAN's highest saddle over the start, with no zero-point energy or correction for images. Where it has several, those within 0.1 eV of that one were tested too, and some lower ones, as where its prefactor is large. Its rate adds the waiting time over any of them that lengthens the wait by a quarter or more in some method. An untested one may still be the slowest. A rate is along that one way, and counts no time in any minimum but the start. A hop's end may fall further. A single hop may be undone, so these aren't the activation energies of diffusion. A hop is a site's lowest of its sort in r²SCAN, even where the defect would sooner ionise. A site has no value where none of that sort was converged, and may have none where its search suggests a lower one, so those that have one needn't be typical. Nor has it one in a method in which the hop is shallow, with a filled level at its start or a counted saddle over the conduction edge or within 0.3 eV of it. Two sites of a cell that give the same values, as where they lead to one form, count once. The methods share their sites, so they can agree on a difference that is only the sites' scatter, and the margin is only about one standard error of a difference. Against the RPA at the same structures, 36 barriers of defects with H were on average 12% lower in r²SCAN, and 7 to 8% in HSE06 and DD-PBE0, while HISS's scattered by 12%. For 24 of bare vacancies, the root mean square difference was 5% in HSE06 and DD-PBE0, 10% in r²SCAN and 14% in HISS. Converged again in cells eight times as large, in r²SCAN at the lower cutoff, 61 barriers moved by 0.10 eV (root mean square; 12% of their mean), and most where the defect rearranges the film widely. Nine more had saddles whose filled level lay over r²SCAN's conduction edge or within 0.3 eV of it, and at least four of those ionised. Even with their electrons kept at the defect, the nine fell by 25% on average (17% in HSE06 at those structures), and two by over 75%. We found no measurement of single hops in a film, or of H⁻'s, so only H⁺'s long-range diffusion was tested. For H⁺ in crystalline In₂O₃, HSE06's diffusivity at 450 °C was 6 times the measured one, within our bar of 30 times, but its activation energy was 44% (0.21 eV) too high, which misses our bar of 25%. In amorphous InGaZnO₄, HSE06's diffusivity (a geometric mean of eight cells) was off from four measured ones by a factor of 12 (from the logarithms' root mean square), within the bar of 30, being about 12 times too low at 100 °C and 19 times too high at 400. Its activation energy was 54% (0.44 eV) over the slope through those four, which misses the bar of 25%, and the other methods' were 46 to 68% over. The search was widened after the first comparison, in which HSE06 had a factor of 14 and 61%. The four are from one study, by way of a later paper's figure, of films rich in H whose ratio we took to be 1:1:1, and don't lie on one line: deuterium's slope up to 200 °C is 0.89 eV, and H's from 300 °C is 1.29. In crystalline ZnO, where we set no bar as measured slopes disagree, HSE06's diffusivity at 300 °C was about 85 times two measured ones, which traps may lower. Models of films' anneals and transistors' drift that were built on like calculations have missed their tests against measurements."}], "members": [{"member": "In:Ga:Mg = 1:1:1, in cells of 154 atoms, cooled at 30 K/ps", "note": "Over 17 of 18 sites, with a standard error of about 0.07.", "r²SCAN": 0.66, "HSE06": 0.69, "DD-PBE0": 0.71, "HISS": 0.75, "HSE06, relaxed": 0.69}, {"member": "In:Ga:Zn = 1:1:1, in cells of 168 atoms, cooled at 10 K/ps", "note": "Over 54 of 64 sites, with a standard error of about 0.03.", "r²SCAN": 0.62, "HSE06": 0.65, "DD-PBE0": 0.67, "HISS": 0.73, "HSE06, relaxed": 0.65}, {"member": "In:Ga:Sn = 1:1:1, in cells of 152 atoms, cooled at 30 K/ps", "note": "Over 11 of 12 sites, with a standard error of about 0.10.", "r²SCAN": 0.74, "HSE06": 0.79, "DD-PBE0": 0.8, "HISS": 0.89, "HSE06, relaxed": 0.79}], "agreement": {"margin": 0.14, "all methods": {"on_each_member's_sign": {"agree": 3, "disagree": 0}, "on_each_pair's_order": {"agree": 0, "disagree": 0, "too_close_to_tell": 3}}, "HSE06 against r²SCAN": {"on_each_member's_sign": {"agree": 3, "disagree": 0}, "on_each_pair's_order": {"agree": 0, "disagree": 0, "too_close_to_tell": 3}, "mean_difference": 0.0367, "mean_absolute_difference_as_percent_of_the_mean_size": 5.4, "mean_absolute_difference_in_changes_between_members_as_percent_of_their_mean_size": null}, "DD-PBE0 against r²SCAN": {"on_each_member's_sign": {"agree": 3, "disagree": 0}, "on_each_pair's_order": {"agree": 0, "disagree": 0, "too_close_to_tell": 3}, "mean_difference": 0.0533, "mean_absolute_difference_as_percent_of_the_mean_size": 7.9, "mean_absolute_difference_in_changes_between_members_as_percent_of_their_mean_size": null}, "HISS against r²SCAN": {"on_each_member's_sign": {"agree": 3, "disagree": 0}, "on_each_pair's_order": {"agree": 0, "disagree": 0, "too_close_to_tell": 3}, "mean_difference": 0.117, "mean_absolute_difference_as_percent_of_the_mean_size": 17.3, "mean_absolute_difference_in_changes_between_members_as_percent_of_their_mean_size": null}, "HSE06, relaxed against r²SCAN": {"on_each_member's_sign": {"agree": 3, "disagree": 0}, "on_each_pair's_order": {"agree": 0, "disagree": 0, "too_close_to_tell": 3}, "mean_difference": 0.0367, "mean_absolute_difference_as_percent_of_the_mean_size": 5.4, "mean_absolute_difference_in_changes_between_members_as_percent_of_their_mean_size": null}}}, {"quantity": "the mean over sites of log10 of the rate per second of the lowest hop found at charge +1 (the proton moves to another O), at 400 °C", "methods_and_checks": [{"for": ["In:Ga:Mg = 1:1:1, in cells of 154 atoms, cooled at 30 K/ps", "In:Ga:Sn = 1:1:1, in cells of 152 atoms, cooled at 30 K/ps"], "about": "Plane-wave PAW DFT, in periodic amorphous cells of 52 to 72 metal atoms that a learned potential quenched and r²SCAN relaxed. r²SCAN found the structures, and the hybrids are single points there. DD-PBE0 has 1/ε∞ of exact exchange, and HISS is a double range-separated hybrid. \"HSE06, relaxed\" is no single point, but has each structure converged again in HSE06. At each charge DFT relaxed starting structures about the site, and for a full shell that stayed there a learned potential proposed more. The lowest form at the site was taken, which needn't be the lowest in the cell. Where hops were searched, it then settled, step by step, into any lower minimum that it reaches with its electrons kept, either over less than 0.2 eV or, if that minimum is no hop away, by a way no higher than its lowest hop. Values are for the settled form unless they say otherwise. H was searched throughout one sphere, of radius 3.5 Å about an O, so its forms lie at different places. At +1 it's a hydroxyl. At −1 it was searched as H⁻ on metal, and separately as a hydroxyl beside two electrons that metals trap within 4.2 Å of the H, and a level takes the lower of those in each method unless it says otherwise. That second search mostly began by drawing two metals together as the O between them made way, or by making room for a lone pair on any Sn, Sb or Ge. It had no learned potential, hops or settling, so how fast its form arises is unknown, and charge 0 wasn't started from it. A hop moves an O or H by over 1.5 Å to another site, or changes what an H is bonded to. It keeps any trapped electrons at every minimum and saddle on its way, and in r²SCAN has a barrier back of at least 0.15 eV. Its barrier is r²SCAN's highest saddle over the start, with no zero-point energy or correction for images. Where it has several, those within 0.1 eV of that one were tested too, and some lower ones, as where its prefactor is large. Its rate adds the waiting time over any of them that lengthens the wait by a quarter or more in some method. An untested one may still be the slowest. A rate is along that one way, and counts no time in any minimum but the start. A hop's end may fall further. A single hop may be undone, so these aren't the activation energies of diffusion. A hop is a site's lowest of its sort in r²SCAN, even where the defect would sooner ionise. A site has no value where none of that sort was converged, and may have none where its search suggests a lower one, so those that have one needn't be typical. Nor has it one in a method in which the hop is shallow, with a filled level at its start or a counted saddle over the conduction edge or within 0.3 eV of it. Rates are from harmonic transition-state theory with quantum modes and no thermal expansion, times Skodje and Truhlar's tunnelling factor for a parabolic barrier. A prefactor is one saddle's rate divided by exp(−barrier/kT), so it includes the zero-point energy, which the barrier leaves out. Every method's rate has r²SCAN's prefactor, in which any other mode within 15 cm⁻¹ of zero counts as 15. Two sites of a cell that give the same values, as where they lead to one form, count once. The methods share their sites, so they can agree on a difference that is only the sites' scatter, and the margin is only about one standard error of a difference. A random sample of defects was repeated, across some tens of amorphous oxides of In or Sn with various other cations. Against the RPA at the same structures, 227 barriers differed by 14% of their mean in r²SCAN, 8% in HSE06, 7% in DD-PBE0 and 18% in HISS (root mean squares). On average r²SCAN's were 7% lower, and HISS's 7% higher. The following tests are of the same methods in amorphous In–Ga–Zn oxides, and not in this film. Converged again in cells eight times as large, in r²SCAN at the lower cutoff, 61 barriers moved by 0.10 eV (root mean square; 12% of their mean), and most where the defect rearranges the film widely. Nine more had saddles whose filled level lay over r²SCAN's conduction edge or within 0.3 eV of it, and at least four of those ionised. Even with their electrons kept at the defect, the nine fell by 25% on average (17% in HSE06 at those structures), and two by over 75%. Nothing that this method gives for defects in this film has been checked against measurements. Against six measured amorphous oxides with Sn or Mg, HSE06's gaps were on average 31% too narrow, and HISS's and DD-PBE0's 12 and 15% off (root mean squares). What follows is of the same method in oxides of In, Ga and Zn alone. We found no measurement of single hops in a film, or of H⁻'s, so only H⁺'s long-range diffusion was tested. For H⁺ in crystalline In₂O₃, HSE06's diffusivity at 450 °C was 6 times the measured one, within our bar of 30 times, but its activation energy was 44% (0.21 eV) too high, which misses our bar of 25%. In amorphous InGaZnO₄, HSE06's diffusivity (a geometric mean of eight cells) was off from four measured ones by a factor of 12 (from the logarithms' root mean square), within the bar of 30, being about 12 times too low at 100 °C and 19 times too high at 400. Its activation energy was 54% (0.44 eV) over the slope through those four, which misses the bar of 25%, and the other methods' were 46 to 68% over. The search was widened after the first comparison, in which HSE06 had a factor of 14 and 61%. The four are from one study, by way of a later paper's figure, of films rich in H whose ratio we took to be 1:1:1, and don't lie on one line: deuterium's slope up to 200 °C is 0.89 eV, and H's from 300 °C is 1.29. In crystalline ZnO, where we set no bar as measured slopes disagree, HSE06's diffusivity at 300 °C was about 85 times two measured ones, which traps may lower. Models of films' anneals and transistors' drift that were built on like calculations have missed their tests against measurements."}, {"for": ["In:Ga:Zn = 1:1:1, in cells of 168 atoms, cooled at 10 K/ps"], "about": "Plane-wave PAW DFT, in periodic amorphous cells of about 72 metal atoms that a learned potential quenched and r²SCAN relaxed. r²SCAN found the structures, and the hybrids are single points there. DD-PBE0 has 1/ε∞ of exact exchange, and HISS is a double range-separated hybrid. \"HSE06, relaxed\" is no single point, but has each structure converged again in HSE06. At each charge DFT relaxed starting structures about the site, and for a full shell that stayed there a learned potential proposed more. The lowest form at the site was taken, which needn't be the lowest in the cell. Where hops were searched, it then settled, step by step, into any lower minimum that it reaches with its electrons kept, either over less than 0.2 eV or, if that minimum is no hop away, by a way no higher than its lowest hop. Values are for the settled form unless they say otherwise. H was searched throughout one sphere, of radius 3.5 Å about an O, so its forms lie at different places. At +1 it's a hydroxyl. At −1 it was searched as H⁻ on metal, and separately as a hydroxyl beside two electrons that metals trap within 4.2 Å of the H, and a level takes the lower of those in each method unless it says otherwise. That second search mostly began by drawing two metals together as the O between them made way. It had no learned potential, hops or settling, so how fast its form arises is unknown, and charge 0 wasn't started from it. A hop moves an O or H by over 1.5 Å to another site, or changes what an H is bonded to. It keeps any trapped electrons at every minimum and saddle on its way, and in r²SCAN has a barrier back of at least 0.15 eV. Its barrier is r²SCAN's highest saddle over the start, with no zero-point energy or correction for images. Where it has several, those within 0.1 eV of that one were tested too, and some lower ones, as where its prefactor is large. Its rate adds the waiting time over any of them that lengthens the wait by a quarter or more in some method. An untested one may still be the slowest. A rate is along that one way, and counts no time in any minimum but the start. A hop's end may fall further. A single hop may be undone, so these aren't the activation energies of diffusion. A hop is a site's lowest of its sort in r²SCAN, even where the defect would sooner ionise. A site has no value where none of that sort was converged, and may have none where its search suggests a lower one, so those that have one needn't be typical. Nor has it one in a method in which the hop is shallow, with a filled level at its start or a counted saddle over the conduction edge or within 0.3 eV of it. Rates are from harmonic transition-state theory with quantum modes and no thermal expansion, times Skodje and Truhlar's tunnelling factor for a parabolic barrier. A prefactor is one saddle's rate divided by exp(−barrier/kT), so it includes the zero-point energy, which the barrier leaves out. Every method's rate has r²SCAN's prefactor, in which any other mode within 15 cm⁻¹ of zero counts as 15. Two sites of a cell that give the same values, as where they lead to one form, count once. The methods share their sites, so they can agree on a difference that is only the sites' scatter, and the margin is only about one standard error of a difference. Against the RPA at the same structures, 36 barriers of defects with H were on average 12% lower in r²SCAN, and 7 to 8% in HSE06 and DD-PBE0, while HISS's scattered by 12%. For 24 of bare vacancies, the root mean square difference was 5% in HSE06 and DD-PBE0, 10% in r²SCAN and 14% in HISS. Converged again in cells eight times as large, in r²SCAN at the lower cutoff, 61 barriers moved by 0.10 eV (root mean square; 12% of their mean), and most where the defect rearranges the film widely. Nine more had saddles whose filled level lay over r²SCAN's conduction edge or within 0.3 eV of it, and at least four of those ionised. Even with their electrons kept at the defect, the nine fell by 25% on average (17% in HSE06 at those structures), and two by over 75%. We found no measurement of single hops in a film, or of H⁻'s, so only H⁺'s long-range diffusion was tested. For H⁺ in crystalline In₂O₃, HSE06's diffusivity at 450 °C was 6 times the measured one, within our bar of 30 times, but its activation energy was 44% (0.21 eV) too high, which misses our bar of 25%. In amorphous InGaZnO₄, HSE06's diffusivity (a geometric mean of eight cells) was off from four measured ones by a factor of 12 (from the logarithms' root mean square), within the bar of 30, being about 12 times too low at 100 °C and 19 times too high at 400. Its activation energy was 54% (0.44 eV) over the slope through those four, which misses the bar of 25%, and the other methods' were 46 to 68% over. The search was widened after the first comparison, in which HSE06 had a factor of 14 and 61%. The four are from one study, by way of a later paper's figure, of films rich in H whose ratio we took to be 1:1:1, and don't lie on one line: deuterium's slope up to 200 °C is 0.89 eV, and H's from 300 °C is 1.29. In crystalline ZnO, where we set no bar as measured slopes disagree, HSE06's diffusivity at 300 °C was about 85 times two measured ones, which traps may lower. Models of films' anneals and transistors' drift that were built on like calculations have missed their tests against measurements."}], "members": [{"member": "In:Ga:Mg = 1:1:1, in cells of 154 atoms, cooled at 30 K/ps", "note": "Over 17 of 18 sites, with a standard error of about 0.57.", "r²SCAN": 8.7, "HSE06": 8.5, "DD-PBE0": 8.4, "HISS": 8.1, "HSE06, relaxed": 8.5}, {"member": "In:Ga:Zn = 1:1:1, in cells of 168 atoms, cooled at 10 K/ps", "note": "Over 54 of 64 sites, with a standard error of about 0.24. At 1 of the 64 sites the hop is too fast for the theory in some method, and the mean takes its formula's rate all the same, up to kT/h.", "r²SCAN": 8.8, "HSE06": 8.6, "DD-PBE0": 8.5, "HISS": 8.0, "HSE06, relaxed": 8.6}, {"member": "In:Ga:Sn = 1:1:1, in cells of 152 atoms, cooled at 30 K/ps", "note": "Over 11 of 12 sites, with a standard error of about 0.70.", "r²SCAN": 8.1, "HSE06": 7.7, "DD-PBE0": 7.6, "HISS": 7.0, "HSE06, relaxed": 7.7}], "agreement": {"margin": 0.99, "all methods": {"on_each_member's_sign": {"agree": 3, "disagree": 0}, "on_each_pair's_order": {"agree": 0, "disagree": 0, "too_close_to_tell": 3}}, "HSE06 against r²SCAN": {"on_each_member's_sign": {"agree": 3, "disagree": 0}, "on_each_pair's_order": {"agree": 0, "disagree": 0, "too_close_to_tell": 3}, "mean_difference": -0.267, "mean_absolute_difference_as_percent_of_the_mean_size": 3.1, "mean_absolute_difference_in_changes_between_members_as_percent_of_their_mean_size": null}, "DD-PBE0 against r²SCAN": {"on_each_member's_sign": {"agree": 3, "disagree": 0}, "on_each_pair's_order": {"agree": 0, "disagree": 0, "too_close_to_tell": 3}, "mean_difference": -0.367, "mean_absolute_difference_as_percent_of_the_mean_size": 4.3, "mean_absolute_difference_in_changes_between_members_as_percent_of_their_mean_size": null}, "HISS against r²SCAN": {"on_each_member's_sign": {"agree": 3, "disagree": 0}, "on_each_pair's_order": {"agree": 0, "disagree": 0, "too_close_to_tell": 3}, "mean_difference": -0.833, "mean_absolute_difference_as_percent_of_the_mean_size": 9.8, "mean_absolute_difference_in_changes_between_members_as_percent_of_their_mean_size": null}, "HSE06, relaxed against r²SCAN": {"on_each_member's_sign": {"agree": 3, "disagree": 0}, "on_each_pair's_order": {"agree": 0, "disagree": 0, "too_close_to_tell": 3}, "mean_difference": -0.267, "mean_absolute_difference_as_percent_of_the_mean_size": 3.1, "mean_absolute_difference_in_changes_between_members_as_percent_of_their_mean_size": null}}}, {"quantity": "the mean over sites of the barrier of the lowest hop found at charge −1 (H moves among the metals), in eV", "methods_and_checks": [{"for": ["In:Ga:Mg = 1:1:1, in cells of 154 atoms, cooled at 30 K/ps", "In:Ga:Sn = 1:1:1, in cells of 152 atoms, cooled at 30 K/ps"], "about": "Plane-wave PAW DFT, in periodic amorphous cells of 52 to 72 metal atoms that a learned potential quenched and r²SCAN relaxed. r²SCAN found the structures, and the hybrids are single points there. DD-PBE0 has 1/ε∞ of exact exchange, and HISS is a double range-separated hybrid. \"HSE06, relaxed\" is no single point, but has each structure converged again in HSE06. At each charge DFT relaxed starting structures about the site, and for a full shell that stayed there a learned potential proposed more. The lowest form at the site was taken, which needn't be the lowest in the cell. Where hops were searched, it then settled, step by step, into any lower minimum that it reaches with its electrons kept, either over less than 0.2 eV or, if that minimum is no hop away, by a way no higher than its lowest hop. Values are for the settled form unless they say otherwise. H was searched throughout one sphere, of radius 3.5 Å about an O, so its forms lie at different places. At +1 it's a hydroxyl. At −1 it was searched as H⁻ on metal, and separately as a hydroxyl beside two electrons that metals trap within 4.2 Å of the H, and a level takes the lower of those in each method unless it says otherwise. That second search mostly began by drawing two metals together as the O between them made way, or by making room for a lone pair on any Sn, Sb or Ge. It had no learned potential, hops or settling, so how fast its form arises is unknown, and charge 0 wasn't started from it. A hop moves an O or H by over 1.5 Å to another site, or changes what an H is bonded to. It keeps any trapped electrons at every minimum and saddle on its way, and in r²SCAN has a barrier back of at least 0.15 eV. Its barrier is r²SCAN's highest saddle over the start, with no zero-point energy or correction for images. Where it has several, those within 0.1 eV of that one were tested too, and some lower ones, as where its prefactor is large. Its rate adds the waiting time over any of them that lengthens the wait by a quarter or more in some method. An untested one may still be the slowest. A rate is along that one way, and counts no time in any minimum but the start. A hop's end may fall further. A single hop may be undone, so these aren't the activation energies of diffusion. A hop is a site's lowest of its sort in r²SCAN, even where the defect would sooner ionise. A site has no value where none of that sort was converged, and may have none where its search suggests a lower one, so those that have one needn't be typical. Nor has it one in a method in which the hop is shallow, with a filled level at its start or a counted saddle over the conduction edge or within 0.3 eV of it. Two sites of a cell that give the same values, as where they lead to one form, count once. The methods share their sites, so they can agree on a difference that is only the sites' scatter, and the margin is only about one standard error of a difference. A random sample of defects was repeated, across some tens of amorphous oxides of In or Sn with various other cations. Against the RPA at the same structures, 227 barriers differed by 14% of their mean in r²SCAN, 8% in HSE06, 7% in DD-PBE0 and 18% in HISS (root mean squares). On average r²SCAN's were 7% lower, and HISS's 7% higher. The following tests are of the same methods in amorphous In–Ga–Zn oxides, and not in this film. Converged again in cells eight times as large, in r²SCAN at the lower cutoff, 61 barriers moved by 0.10 eV (root mean square; 12% of their mean), and most where the defect rearranges the film widely. Nine more had saddles whose filled level lay over r²SCAN's conduction edge or within 0.3 eV of it, and at least four of those ionised. Even with their electrons kept at the defect, the nine fell by 25% on average (17% in HSE06 at those structures), and two by over 75%. Nothing that this method gives for defects in this film has been checked against measurements. Against six measured amorphous oxides with Sn or Mg, HSE06's gaps were on average 31% too narrow, and HISS's and DD-PBE0's 12 and 15% off (root mean squares). What follows is of the same method in oxides of In, Ga and Zn alone. We found no measurement of single hops in a film, or of H⁻'s, so only H⁺'s long-range diffusion was tested. For H⁺ in crystalline In₂O₃, HSE06's diffusivity at 450 °C was 6 times the measured one, within our bar of 30 times, but its activation energy was 44% (0.21 eV) too high, which misses our bar of 25%. In amorphous InGaZnO₄, HSE06's diffusivity (a geometric mean of eight cells) was off from four measured ones by a factor of 12 (from the logarithms' root mean square), within the bar of 30, being about 12 times too low at 100 °C and 19 times too high at 400. Its activation energy was 54% (0.44 eV) over the slope through those four, which misses the bar of 25%, and the other methods' were 46 to 68% over. The search was widened after the first comparison, in which HSE06 had a factor of 14 and 61%. The four are from one study, by way of a later paper's figure, of films rich in H whose ratio we took to be 1:1:1, and don't lie on one line: deuterium's slope up to 200 °C is 0.89 eV, and H's from 300 °C is 1.29. In crystalline ZnO, where we set no bar as measured slopes disagree, HSE06's diffusivity at 300 °C was about 85 times two measured ones, which traps may lower. Models of films' anneals and transistors' drift that were built on like calculations have missed their tests against measurements."}, {"for": ["In:Ga:Zn = 1:1:1, in cells of 168 atoms, cooled at 10 K/ps"], "about": "Plane-wave PAW DFT, in periodic amorphous cells of about 72 metal atoms that a learned potential quenched and r²SCAN relaxed. r²SCAN found the structures, and the hybrids are single points there. DD-PBE0 has 1/ε∞ of exact exchange, and HISS is a double range-separated hybrid. \"HSE06, relaxed\" is no single point, but has each structure converged again in HSE06. At each charge DFT relaxed starting structures about the site, and for a full shell that stayed there a learned potential proposed more. The lowest form at the site was taken, which needn't be the lowest in the cell. Where hops were searched, it then settled, step by step, into any lower minimum that it reaches with its electrons kept, either over less than 0.2 eV or, if that minimum is no hop away, by a way no higher than its lowest hop. Values are for the settled form unless they say otherwise. H was searched throughout one sphere, of radius 3.5 Å about an O, so its forms lie at different places. At +1 it's a hydroxyl. At −1 it was searched as H⁻ on metal, and separately as a hydroxyl beside two electrons that metals trap within 4.2 Å of the H, and a level takes the lower of those in each method unless it says otherwise. That second search mostly began by drawing two metals together as the O between them made way. It had no learned potential, hops or settling, so how fast its form arises is unknown, and charge 0 wasn't started from it. A hop moves an O or H by over 1.5 Å to another site, or changes what an H is bonded to. It keeps any trapped electrons at every minimum and saddle on its way, and in r²SCAN has a barrier back of at least 0.15 eV. Its barrier is r²SCAN's highest saddle over the start, with no zero-point energy or correction for images. Where it has several, those within 0.1 eV of that one were tested too, and some lower ones, as where its prefactor is large. Its rate adds the waiting time over any of them that lengthens the wait by a quarter or more in some method. An untested one may still be the slowest. A rate is along that one way, and counts no time in any minimum but the start. A hop's end may fall further. A single hop may be undone, so these aren't the activation energies of diffusion. A hop is a site's lowest of its sort in r²SCAN, even where the defect would sooner ionise. A site has no value where none of that sort was converged, and may have none where its search suggests a lower one, so those that have one needn't be typical. Nor has it one in a method in which the hop is shallow, with a filled level at its start or a counted saddle over the conduction edge or within 0.3 eV of it. Two sites of a cell that give the same values, as where they lead to one form, count once. The methods share their sites, so they can agree on a difference that is only the sites' scatter, and the margin is only about one standard error of a difference. Against the RPA at the same structures, 36 barriers of defects with H were on average 12% lower in r²SCAN, and 7 to 8% in HSE06 and DD-PBE0, while HISS's scattered by 12%. For 24 of bare vacancies, the root mean square difference was 5% in HSE06 and DD-PBE0, 10% in r²SCAN and 14% in HISS. Converged again in cells eight times as large, in r²SCAN at the lower cutoff, 61 barriers moved by 0.10 eV (root mean square; 12% of their mean), and most where the defect rearranges the film widely. Nine more had saddles whose filled level lay over r²SCAN's conduction edge or within 0.3 eV of it, and at least four of those ionised. Even with their electrons kept at the defect, the nine fell by 25% on average (17% in HSE06 at those structures), and two by over 75%. We found no measurement of single hops in a film, or of H⁻'s, so only H⁺'s long-range diffusion was tested. For H⁺ in crystalline In₂O₃, HSE06's diffusivity at 450 °C was 6 times the measured one, within our bar of 30 times, but its activation energy was 44% (0.21 eV) too high, which misses our bar of 25%. In amorphous InGaZnO₄, HSE06's diffusivity (a geometric mean of eight cells) was off from four measured ones by a factor of 12 (from the logarithms' root mean square), within the bar of 30, being about 12 times too low at 100 °C and 19 times too high at 400. Its activation energy was 54% (0.44 eV) over the slope through those four, which misses the bar of 25%, and the other methods' were 46 to 68% over. The search was widened after the first comparison, in which HSE06 had a factor of 14 and 61%. The four are from one study, by way of a later paper's figure, of films rich in H whose ratio we took to be 1:1:1, and don't lie on one line: deuterium's slope up to 200 °C is 0.89 eV, and H's from 300 °C is 1.29. In crystalline ZnO, where we set no bar as measured slopes disagree, HSE06's diffusivity at 300 °C was about 85 times two measured ones, which traps may lower. Models of films' anneals and transistors' drift that were built on like calculations have missed their tests against measurements."}], "members": [{"member": "In:Ga:Mg = 1:1:1, in cells of 154 atoms, cooled at 30 K/ps", "note": "Over 17 of 18 sites, with a standard error of about 0.08. In r²SCAN the defect would probably ionise first at 1 of them.", "r²SCAN": 0.84, "HSE06": 0.87, "DD-PBE0": 0.89, "HISS": 0.94, "HSE06, relaxed": 0.87}, {"member": "In:Ga:Zn = 1:1:1, in cells of 168 atoms, cooled at 10 K/ps", "note": "Over 51 of 64 sites, with a standard error of about 0.05. In r²SCAN the defect would probably ionise first at 7 of them.", "r²SCAN": 0.78, "HSE06": 0.8, "DD-PBE0": 0.81, "HISS": 0.86, "HSE06, relaxed": 0.8}, {"member": "In:Ga:Sn = 1:1:1, in cells of 152 atoms, cooled at 30 K/ps", "note": "Over 8 of 12 sites, with a standard error of about 0.10. In r²SCAN the defect would probably ionise first at 2 of them.", "r²SCAN": 0.66, "HSE06": 0.69, "DD-PBE0": 0.7, "HISS": 0.78, "HSE06, relaxed": 0.69}], "agreement": {"margin": 0.14, "all methods": {"on_each_member's_sign": {"agree": 3, "disagree": 0}, "on_each_pair's_order": {"agree": 1, "disagree": 0, "too_close_to_tell": 2}}, "HSE06 against r²SCAN": {"on_each_member's_sign": {"agree": 3, "disagree": 0}, "on_each_pair's_order": {"agree": 1, "disagree": 0, "too_close_to_tell": 2}, "mean_difference": 0.0267, "mean_absolute_difference_as_percent_of_the_mean_size": 3.5, "mean_absolute_difference_in_changes_between_members_as_percent_of_their_mean_size": null}, "DD-PBE0 against r²SCAN": {"on_each_member's_sign": {"agree": 3, "disagree": 0}, "on_each_pair's_order": {"agree": 1, "disagree": 0, "too_close_to_tell": 2}, "mean_difference": 0.04, "mean_absolute_difference_as_percent_of_the_mean_size": 5.3, "mean_absolute_difference_in_changes_between_members_as_percent_of_their_mean_size": null}, "HISS against r²SCAN": {"on_each_member's_sign": {"agree": 3, "disagree": 0}, "on_each_pair's_order": {"agree": 1, "disagree": 0, "too_close_to_tell": 2}, "mean_difference": 0.1, "mean_absolute_difference_as_percent_of_the_mean_size": 13.2, "mean_absolute_difference_in_changes_between_members_as_percent_of_their_mean_size": null}, "HSE06, relaxed against r²SCAN": {"on_each_member's_sign": {"agree": 3, "disagree": 0}, "on_each_pair's_order": {"agree": 1, "disagree": 0, "too_close_to_tell": 2}, "mean_difference": 0.0267, "mean_absolute_difference_as_percent_of_the_mean_size": 3.5, "mean_absolute_difference_in_changes_between_members_as_percent_of_their_mean_size": null}}}, {"quantity": "the mean over sites of log10 of the rate per second of the lowest hop found at charge −1 (H moves among the metals), at 400 °C", "methods_and_checks": [{"for": ["In:Ga:Mg = 1:1:1, in cells of 154 atoms, cooled at 30 K/ps", "In:Ga:Sn = 1:1:1, in cells of 152 atoms, cooled at 30 K/ps"], "about": "Plane-wave PAW DFT, in periodic amorphous cells of 52 to 72 metal atoms that a learned potential quenched and r²SCAN relaxed. r²SCAN found the structures, and the hybrids are single points there. DD-PBE0 has 1/ε∞ of exact exchange, and HISS is a double range-separated hybrid. \"HSE06, relaxed\" is no single point, but has each structure converged again in HSE06. At each charge DFT relaxed starting structures about the site, and for a full shell that stayed there a learned potential proposed more. The lowest form at the site was taken, which needn't be the lowest in the cell. Where hops were searched, it then settled, step by step, into any lower minimum that it reaches with its electrons kept, either over less than 0.2 eV or, if that minimum is no hop away, by a way no higher than its lowest hop. Values are for the settled form unless they say otherwise. H was searched throughout one sphere, of radius 3.5 Å about an O, so its forms lie at different places. At +1 it's a hydroxyl. At −1 it was searched as H⁻ on metal, and separately as a hydroxyl beside two electrons that metals trap within 4.2 Å of the H, and a level takes the lower of those in each method unless it says otherwise. That second search mostly began by drawing two metals together as the O between them made way, or by making room for a lone pair on any Sn, Sb or Ge. It had no learned potential, hops or settling, so how fast its form arises is unknown, and charge 0 wasn't started from it. A hop moves an O or H by over 1.5 Å to another site, or changes what an H is bonded to. It keeps any trapped electrons at every minimum and saddle on its way, and in r²SCAN has a barrier back of at least 0.15 eV. Its barrier is r²SCAN's highest saddle over the start, with no zero-point energy or correction for images. Where it has several, those within 0.1 eV of that one were tested too, and some lower ones, as where its prefactor is large. Its rate adds the waiting time over any of them that lengthens the wait by a quarter or more in some method. An untested one may still be the slowest. A rate is along that one way, and counts no time in any minimum but the start. A hop's end may fall further. A single hop may be undone, so these aren't the activation energies of diffusion. A hop is a site's lowest of its sort in r²SCAN, even where the defect would sooner ionise. A site has no value where none of that sort was converged, and may have none where its search suggests a lower one, so those that have one needn't be typical. Nor has it one in a method in which the hop is shallow, with a filled level at its start or a counted saddle over the conduction edge or within 0.3 eV of it. Rates are from harmonic transition-state theory with quantum modes and no thermal expansion, times Skodje and Truhlar's tunnelling factor for a parabolic barrier. A prefactor is one saddle's rate divided by exp(−barrier/kT), so it includes the zero-point energy, which the barrier leaves out. Every method's rate has r²SCAN's prefactor, in which any other mode within 15 cm⁻¹ of zero counts as 15. Two sites of a cell that give the same values, as where they lead to one form, count once. The methods share their sites, so they can agree on a difference that is only the sites' scatter, and the margin is only about one standard error of a difference. A random sample of defects was repeated, across some tens of amorphous oxides of In or Sn with various other cations. Against the RPA at the same structures, 227 barriers differed by 14% of their mean in r²SCAN, 8% in HSE06, 7% in DD-PBE0 and 18% in HISS (root mean squares). On average r²SCAN's were 7% lower, and HISS's 7% higher. The following tests are of the same methods in amorphous In–Ga–Zn oxides, and not in this film. Converged again in cells eight times as large, in r²SCAN at the lower cutoff, 61 barriers moved by 0.10 eV (root mean square; 12% of their mean), and most where the defect rearranges the film widely. Nine more had saddles whose filled level lay over r²SCAN's conduction edge or within 0.3 eV of it, and at least four of those ionised. Even with their electrons kept at the defect, the nine fell by 25% on average (17% in HSE06 at those structures), and two by over 75%. Nothing that this method gives for defects in this film has been checked against measurements. Against six measured amorphous oxides with Sn or Mg, HSE06's gaps were on average 31% too narrow, and HISS's and DD-PBE0's 12 and 15% off (root mean squares). What follows is of the same method in oxides of In, Ga and Zn alone. We found no measurement of single hops in a film, or of H⁻'s, so only H⁺'s long-range diffusion was tested. For H⁺ in crystalline In₂O₃, HSE06's diffusivity at 450 °C was 6 times the measured one, within our bar of 30 times, but its activation energy was 44% (0.21 eV) too high, which misses our bar of 25%. In amorphous InGaZnO₄, HSE06's diffusivity (a geometric mean of eight cells) was off from four measured ones by a factor of 12 (from the logarithms' root mean square), within the bar of 30, being about 12 times too low at 100 °C and 19 times too high at 400. Its activation energy was 54% (0.44 eV) over the slope through those four, which misses the bar of 25%, and the other methods' were 46 to 68% over. The search was widened after the first comparison, in which HSE06 had a factor of 14 and 61%. The four are from one study, by way of a later paper's figure, of films rich in H whose ratio we took to be 1:1:1, and don't lie on one line: deuterium's slope up to 200 °C is 0.89 eV, and H's from 300 °C is 1.29. In crystalline ZnO, where we set no bar as measured slopes disagree, HSE06's diffusivity at 300 °C was about 85 times two measured ones, which traps may lower. Models of films' anneals and transistors' drift that were built on like calculations have missed their tests against measurements."}, {"for": ["In:Ga:Zn = 1:1:1, in cells of 168 atoms, cooled at 10 K/ps"], "about": "Plane-wave PAW DFT, in periodic amorphous cells of about 72 metal atoms that a learned potential quenched and r²SCAN relaxed. r²SCAN found the structures, and the hybrids are single points there. DD-PBE0 has 1/ε∞ of exact exchange, and HISS is a double range-separated hybrid. \"HSE06, relaxed\" is no single point, but has each structure converged again in HSE06. At each charge DFT relaxed starting structures about the site, and for a full shell that stayed there a learned potential proposed more. The lowest form at the site was taken, which needn't be the lowest in the cell. Where hops were searched, it then settled, step by step, into any lower minimum that it reaches with its electrons kept, either over less than 0.2 eV or, if that minimum is no hop away, by a way no higher than its lowest hop. Values are for the settled form unless they say otherwise. H was searched throughout one sphere, of radius 3.5 Å about an O, so its forms lie at different places. At +1 it's a hydroxyl. At −1 it was searched as H⁻ on metal, and separately as a hydroxyl beside two electrons that metals trap within 4.2 Å of the H, and a level takes the lower of those in each method unless it says otherwise. That second search mostly began by drawing two metals together as the O between them made way. It had no learned potential, hops or settling, so how fast its form arises is unknown, and charge 0 wasn't started from it. A hop moves an O or H by over 1.5 Å to another site, or changes what an H is bonded to. It keeps any trapped electrons at every minimum and saddle on its way, and in r²SCAN has a barrier back of at least 0.15 eV. Its barrier is r²SCAN's highest saddle over the start, with no zero-point energy or correction for images. Where it has several, those within 0.1 eV of that one were tested too, and some lower ones, as where its prefactor is large. Its rate adds the waiting time over any of them that lengthens the wait by a quarter or more in some method. An untested one may still be the slowest. A rate is along that one way, and counts no time in any minimum but the start. A hop's end may fall further. A single hop may be undone, so these aren't the activation energies of diffusion. A hop is a site's lowest of its sort in r²SCAN, even where the defect would sooner ionise. A site has no value where none of that sort was converged, and may have none where its search suggests a lower one, so those that have one needn't be typical. Nor has it one in a method in which the hop is shallow, with a filled level at its start or a counted saddle over the conduction edge or within 0.3 eV of it. Rates are from harmonic transition-state theory with quantum modes and no thermal expansion, times Skodje and Truhlar's tunnelling factor for a parabolic barrier. A prefactor is one saddle's rate divided by exp(−barrier/kT), so it includes the zero-point energy, which the barrier leaves out. Every method's rate has r²SCAN's prefactor, in which any other mode within 15 cm⁻¹ of zero counts as 15. Two sites of a cell that give the same values, as where they lead to one form, count once. The methods share their sites, so they can agree on a difference that is only the sites' scatter, and the margin is only about one standard error of a difference. Against the RPA at the same structures, 36 barriers of defects with H were on average 12% lower in r²SCAN, and 7 to 8% in HSE06 and DD-PBE0, while HISS's scattered by 12%. For 24 of bare vacancies, the root mean square difference was 5% in HSE06 and DD-PBE0, 10% in r²SCAN and 14% in HISS. Converged again in cells eight times as large, in r²SCAN at the lower cutoff, 61 barriers moved by 0.10 eV (root mean square; 12% of their mean), and most where the defect rearranges the film widely. Nine more had saddles whose filled level lay over r²SCAN's conduction edge or within 0.3 eV of it, and at least four of those ionised. Even with their electrons kept at the defect, the nine fell by 25% on average (17% in HSE06 at those structures), and two by over 75%. We found no measurement of single hops in a film, or of H⁻'s, so only H⁺'s long-range diffusion was tested. For H⁺ in crystalline In₂O₃, HSE06's diffusivity at 450 °C was 6 times the measured one, within our bar of 30 times, but its activation energy was 44% (0.21 eV) too high, which misses our bar of 25%. In amorphous InGaZnO₄, HSE06's diffusivity (a geometric mean of eight cells) was off from four measured ones by a factor of 12 (from the logarithms' root mean square), within the bar of 30, being about 12 times too low at 100 °C and 19 times too high at 400. Its activation energy was 54% (0.44 eV) over the slope through those four, which misses the bar of 25%, and the other methods' were 46 to 68% over. The search was widened after the first comparison, in which HSE06 had a factor of 14 and 61%. The four are from one study, by way of a later paper's figure, of films rich in H whose ratio we took to be 1:1:1, and don't lie on one line: deuterium's slope up to 200 °C is 0.89 eV, and H's from 300 °C is 1.29. In crystalline ZnO, where we set no bar as measured slopes disagree, HSE06's diffusivity at 300 °C was about 85 times two measured ones, which traps may lower. Models of films' anneals and transistors' drift that were built on like calculations have missed their tests against measurements."}], "members": [{"member": "In:Ga:Mg = 1:1:1, in cells of 154 atoms, cooled at 30 K/ps", "note": "Over 16 of 18 sites, with a standard error of about 0.57. In r²SCAN the defect would probably ionise first at 1 of them.", "r²SCAN": 7.0, "HSE06": 6.8, "DD-PBE0": 6.7, "HISS": 6.3, "HSE06, relaxed": 6.8}, {"member": "In:Ga:Zn = 1:1:1, in cells of 168 atoms, cooled at 10 K/ps", "note": "Over 51 of 64 sites, with a standard error of about 0.33. In r²SCAN the defect would probably ionise first at 7 of them.", "r²SCAN": 7.4, "HSE06": 7.2, "DD-PBE0": 7.2, "HISS": 6.7, "HSE06, relaxed": 7.2}, {"member": "In:Ga:Sn = 1:1:1, in cells of 152 atoms, cooled at 30 K/ps", "note": "Over 8 of 12 sites, with a standard error of about 0.59. In r²SCAN the defect would probably ionise first at 2 of them.", "r²SCAN": 8.5, "HSE06": 8.3, "DD-PBE0": 8.2, "HISS": 7.6, "HSE06, relaxed": 8.3}], "agreement": {"margin": 0.83, "all methods": {"on_each_member's_sign": {"agree": 3, "disagree": 0}, "on_each_pair's_order": {"agree": 2, "disagree": 0, "too_close_to_tell": 1}}, "HSE06 against r²SCAN": {"on_each_member's_sign": {"agree": 3, "disagree": 0}, "on_each_pair's_order": {"agree": 2, "disagree": 0, "too_close_to_tell": 1}, "mean_difference": -0.2, "mean_absolute_difference_as_percent_of_the_mean_size": 2.6, "mean_absolute_difference_in_changes_between_members_as_percent_of_their_mean_size": 0.0}, "DD-PBE0 against r²SCAN": {"on_each_member's_sign": {"agree": 3, "disagree": 0}, "on_each_pair's_order": {"agree": 2, "disagree": 0, "too_close_to_tell": 1}, "mean_difference": -0.267, "mean_absolute_difference_as_percent_of_the_mean_size": 3.5, "mean_absolute_difference_in_changes_between_members_as_percent_of_their_mean_size": 6.7}, "HISS against r²SCAN": {"on_each_member's_sign": {"agree": 3, "disagree": 0}, "on_each_pair's_order": {"agree": 2, "disagree": 0, "too_close_to_tell": 1}, "mean_difference": -0.767, "mean_absolute_difference_as_percent_of_the_mean_size": 10.0, "mean_absolute_difference_in_changes_between_members_as_percent_of_their_mean_size": 13.3}, "HSE06, relaxed against r²SCAN": {"on_each_member's_sign": {"agree": 3, "disagree": 0}, "on_each_pair's_order": {"agree": 2, "disagree": 0, "too_close_to_tell": 1}, "mean_difference": -0.2, "mean_absolute_difference_as_percent_of_the_mean_size": 2.6, "mean_absolute_difference_in_changes_between_members_as_percent_of_their_mean_size": 0.0}}}, {"quantity": "the mean over sites of the barrier of the lowest hop found at charge −1 (from H on metal to a hydroxyl), in eV", "methods_and_checks": [{"for": ["In:Ga:Mg = 1:1:1, in cells of 154 atoms, cooled at 30 K/ps", "In:Ga:Sn = 1:1:1, in cells of 152 atoms, cooled at 30 K/ps"], "about": "Plane-wave PAW DFT, in periodic amorphous cells of 52 to 72 metal atoms that a learned potential quenched and r²SCAN relaxed. r²SCAN found the structures, and the hybrids are single points there. DD-PBE0 has 1/ε∞ of exact exchange, and HISS is a double range-separated hybrid. \"HSE06, relaxed\" is no single point, but has each structure converged again in HSE06. At each charge DFT relaxed starting structures about the site, and for a full shell that stayed there a learned potential proposed more. The lowest form at the site was taken, which needn't be the lowest in the cell. Where hops were searched, it then settled, step by step, into any lower minimum that it reaches with its electrons kept, either over less than 0.2 eV or, if that minimum is no hop away, by a way no higher than its lowest hop. Values are for the settled form unless they say otherwise. H was searched throughout one sphere, of radius 3.5 Å about an O, so its forms lie at different places. At +1 it's a hydroxyl. At −1 it was searched as H⁻ on metal, and separately as a hydroxyl beside two electrons that metals trap within 4.2 Å of the H, and a level takes the lower of those in each method unless it says otherwise. That second search mostly began by drawing two metals together as the O between them made way, or by making room for a lone pair on any Sn, Sb or Ge. It had no learned potential, hops or settling, so how fast its form arises is unknown, and charge 0 wasn't started from it. A hop moves an O or H by over 1.5 Å to another site, or changes what an H is bonded to. It keeps any trapped electrons at every minimum and saddle on its way, and in r²SCAN has a barrier back of at least 0.15 eV. Its barrier is r²SCAN's highest saddle over the start, with no zero-point energy or correction for images. Where it has several, those within 0.1 eV of that one were tested too, and some lower ones, as where its prefactor is large. Its rate adds the waiting time over any of them that lengthens the wait by a quarter or more in some method. An untested one may still be the slowest. A rate is along that one way, and counts no time in any minimum but the start. A hop's end may fall further. A single hop may be undone, so these aren't the activation energies of diffusion. A hop is a site's lowest of its sort in r²SCAN, even where the defect would sooner ionise. A site has no value where none of that sort was converged, and may have none where its search suggests a lower one, so those that have one needn't be typical. Nor has it one in a method in which the hop is shallow, with a filled level at its start or a counted saddle over the conduction edge or within 0.3 eV of it. Two sites of a cell that give the same values, as where they lead to one form, count once. The methods share their sites, so they can agree on a difference that is only the sites' scatter, and the margin is only about one standard error of a difference. A random sample of defects was repeated, across some tens of amorphous oxides of In or Sn with various other cations. Against the RPA at the same structures, 227 barriers differed by 14% of their mean in r²SCAN, 8% in HSE06, 7% in DD-PBE0 and 18% in HISS (root mean squares). On average r²SCAN's were 7% lower, and HISS's 7% higher. The following tests are of the same methods in amorphous In–Ga–Zn oxides, and not in this film. Converged again in cells eight times as large, in r²SCAN at the lower cutoff, 61 barriers moved by 0.10 eV (root mean square; 12% of their mean), and most where the defect rearranges the film widely. Nine more had saddles whose filled level lay over r²SCAN's conduction edge or within 0.3 eV of it, and at least four of those ionised. Even with their electrons kept at the defect, the nine fell by 25% on average (17% in HSE06 at those structures), and two by over 75%. Nothing that this method gives for defects in this film has been checked against measurements. Against six measured amorphous oxides with Sn or Mg, HSE06's gaps were on average 31% too narrow, and HISS's and DD-PBE0's 12 and 15% off (root mean squares). What follows is of the same method in oxides of In, Ga and Zn alone. We found no measurement of single hops in a film, or of H⁻'s, so only H⁺'s long-range diffusion was tested. For H⁺ in crystalline In₂O₃, HSE06's diffusivity at 450 °C was 6 times the measured one, within our bar of 30 times, but its activation energy was 44% (0.21 eV) too high, which misses our bar of 25%. In amorphous InGaZnO₄, HSE06's diffusivity (a geometric mean of eight cells) was off from four measured ones by a factor of 12 (from the logarithms' root mean square), within the bar of 30, being about 12 times too low at 100 °C and 19 times too high at 400. Its activation energy was 54% (0.44 eV) over the slope through those four, which misses the bar of 25%, and the other methods' were 46 to 68% over. The search was widened after the first comparison, in which HSE06 had a factor of 14 and 61%. The four are from one study, by way of a later paper's figure, of films rich in H whose ratio we took to be 1:1:1, and don't lie on one line: deuterium's slope up to 200 °C is 0.89 eV, and H's from 300 °C is 1.29. In crystalline ZnO, where we set no bar as measured slopes disagree, HSE06's diffusivity at 300 °C was about 85 times two measured ones, which traps may lower. Models of films' anneals and transistors' drift that were built on like calculations have missed their tests against measurements."}, {"for": ["In:Ga:Zn = 1:1:1, in cells of 168 atoms, cooled at 10 K/ps"], "about": "Plane-wave PAW DFT, in periodic amorphous cells of about 72 metal atoms that a learned potential quenched and r²SCAN relaxed. r²SCAN found the structures, and the hybrids are single points there. DD-PBE0 has 1/ε∞ of exact exchange, and HISS is a double range-separated hybrid. \"HSE06, relaxed\" is no single point, but has each structure converged again in HSE06. At each charge DFT relaxed starting structures about the site, and for a full shell that stayed there a learned potential proposed more. The lowest form at the site was taken, which needn't be the lowest in the cell. Where hops were searched, it then settled, step by step, into any lower minimum that it reaches with its electrons kept, either over less than 0.2 eV or, if that minimum is no hop away, by a way no higher than its lowest hop. Values are for the settled form unless they say otherwise. H was searched throughout one sphere, of radius 3.5 Å about an O, so its forms lie at different places. At +1 it's a hydroxyl. At −1 it was searched as H⁻ on metal, and separately as a hydroxyl beside two electrons that metals trap within 4.2 Å of the H, and a level takes the lower of those in each method unless it says otherwise. That second search mostly began by drawing two metals together as the O between them made way. It had no learned potential, hops or settling, so how fast its form arises is unknown, and charge 0 wasn't started from it. A hop moves an O or H by over 1.5 Å to another site, or changes what an H is bonded to. It keeps any trapped electrons at every minimum and saddle on its way, and in r²SCAN has a barrier back of at least 0.15 eV. Its barrier is r²SCAN's highest saddle over the start, with no zero-point energy or correction for images. Where it has several, those within 0.1 eV of that one were tested too, and some lower ones, as where its prefactor is large. Its rate adds the waiting time over any of them that lengthens the wait by a quarter or more in some method. An untested one may still be the slowest. A rate is along that one way, and counts no time in any minimum but the start. A hop's end may fall further. A single hop may be undone, so these aren't the activation energies of diffusion. A hop is a site's lowest of its sort in r²SCAN, even where the defect would sooner ionise. A site has no value where none of that sort was converged, and may have none where its search suggests a lower one, so those that have one needn't be typical. Nor has it one in a method in which the hop is shallow, with a filled level at its start or a counted saddle over the conduction edge or within 0.3 eV of it. Two sites of a cell that give the same values, as where they lead to one form, count once. The methods share their sites, so they can agree on a difference that is only the sites' scatter, and the margin is only about one standard error of a difference. Against the RPA at the same structures, 36 barriers of defects with H were on average 12% lower in r²SCAN, and 7 to 8% in HSE06 and DD-PBE0, while HISS's scattered by 12%. For 24 of bare vacancies, the root mean square difference was 5% in HSE06 and DD-PBE0, 10% in r²SCAN and 14% in HISS. Converged again in cells eight times as large, in r²SCAN at the lower cutoff, 61 barriers moved by 0.10 eV (root mean square; 12% of their mean), and most where the defect rearranges the film widely. Nine more had saddles whose filled level lay over r²SCAN's conduction edge or within 0.3 eV of it, and at least four of those ionised. Even with their electrons kept at the defect, the nine fell by 25% on average (17% in HSE06 at those structures), and two by over 75%. We found no measurement of single hops in a film, or of H⁻'s, so only H⁺'s long-range diffusion was tested. For H⁺ in crystalline In₂O₃, HSE06's diffusivity at 450 °C was 6 times the measured one, within our bar of 30 times, but its activation energy was 44% (0.21 eV) too high, which misses our bar of 25%. In amorphous InGaZnO₄, HSE06's diffusivity (a geometric mean of eight cells) was off from four measured ones by a factor of 12 (from the logarithms' root mean square), within the bar of 30, being about 12 times too low at 100 °C and 19 times too high at 400. Its activation energy was 54% (0.44 eV) over the slope through those four, which misses the bar of 25%, and the other methods' were 46 to 68% over. The search was widened after the first comparison, in which HSE06 had a factor of 14 and 61%. The four are from one study, by way of a later paper's figure, of films rich in H whose ratio we took to be 1:1:1, and don't lie on one line: deuterium's slope up to 200 °C is 0.89 eV, and H's from 300 °C is 1.29. In crystalline ZnO, where we set no bar as measured slopes disagree, HSE06's diffusivity at 300 °C was about 85 times two measured ones, which traps may lower. Models of films' anneals and transistors' drift that were built on like calculations have missed their tests against measurements."}], "members": [{"member": "In:Ga:Mg = 1:1:1, in cells of 154 atoms, cooled at 30 K/ps", "note": "Over 10 of 18 sites, with a standard error of about 0.17. In r²SCAN the hop is shallow at 3 of them, where a larger cell would probably lower its barrier.", "HSE06": 1.17, "DD-PBE0": 1.23, "HISS": 1.37, "HSE06, relaxed": 1.18}, {"member": "In:Ga:Zn = 1:1:1, in cells of 168 atoms, cooled at 10 K/ps", "note": "Over 21 of 64 sites, with a standard error of about 0.10. In r²SCAN the defect would probably ionise first at 3 of them, and the hop is shallow at 12 of them, where a larger cell would probably lower its barrier.", "HSE06": 1.22, "DD-PBE0": 1.26, "HISS": 1.39, "HSE06, relaxed": 1.22}, {"member": "In:Ga:Sn = 1:1:1, in cells of 152 atoms, cooled at 30 K/ps", "note": "Over 7 of 12 sites, with a standard error of about 0.18. In r²SCAN the defect would probably ionise first at 1 of them, and the hop is shallow at 4 of them, where a larger cell would probably lower its barrier.", "HSE06": 1.0, "DD-PBE0": 1.04, "HISS": 1.25, "HSE06, relaxed": 1.0}], "agreement": {"margin": 0.25, "all methods": {"on_each_member's_sign": {"agree": 3, "disagree": 0}, "on_each_pair's_order": {"agree": 0, "disagree": 0, "too_close_to_tell": 3}}, "DD-PBE0 against HSE06": {"on_each_member's_sign": {"agree": 3, "disagree": 0}, "on_each_pair's_order": {"agree": 0, "disagree": 0, "too_close_to_tell": 3}, "mean_difference": 0.0467, "mean_absolute_difference_as_percent_of_the_mean_size": 4.1, "mean_absolute_difference_in_changes_between_members_as_percent_of_their_mean_size": null}, "HISS against HSE06": {"on_each_member's_sign": {"agree": 3, "disagree": 0}, "on_each_pair's_order": {"agree": 0, "disagree": 0, "too_close_to_tell": 3}, "mean_difference": 0.207, "mean_absolute_difference_as_percent_of_the_mean_size": 18.3, "mean_absolute_difference_in_changes_between_members_as_percent_of_their_mean_size": null}, "HSE06, relaxed against HSE06": {"on_each_member's_sign": {"agree": 3, "disagree": 0}, "on_each_pair's_order": {"agree": 0, "disagree": 0, "too_close_to_tell": 3}, "mean_difference": 0.00333, "mean_absolute_difference_as_percent_of_the_mean_size": 0.3, "mean_absolute_difference_in_changes_between_members_as_percent_of_their_mean_size": null}}}, {"quantity": "the mean over sites of log10 of the rate per second of the lowest hop found at charge −1 (from H on metal to a hydroxyl), at 400 °C", "methods_and_checks": [{"for": ["In:Ga:Mg = 1:1:1, in cells of 154 atoms, cooled at 30 K/ps", "In:Ga:Sn = 1:1:1, in cells of 152 atoms, cooled at 30 K/ps"], "about": "Plane-wave PAW DFT, in periodic amorphous cells of 52 to 72 metal atoms that a learned potential quenched and r²SCAN relaxed. r²SCAN found the structures, and the hybrids are single points there. DD-PBE0 has 1/ε∞ of exact exchange, and HISS is a double range-separated hybrid. \"HSE06, relaxed\" is no single point, but has each structure converged again in HSE06. At each charge DFT relaxed starting structures about the site, and for a full shell that stayed there a learned potential proposed more. The lowest form at the site was taken, which needn't be the lowest in the cell. Where hops were searched, it then settled, step by step, into any lower minimum that it reaches with its electrons kept, either over less than 0.2 eV or, if that minimum is no hop away, by a way no higher than its lowest hop. Values are for the settled form unless they say otherwise. H was searched throughout one sphere, of radius 3.5 Å about an O, so its forms lie at different places. At +1 it's a hydroxyl. At −1 it was searched as H⁻ on metal, and separately as a hydroxyl beside two electrons that metals trap within 4.2 Å of the H, and a level takes the lower of those in each method unless it says otherwise. That second search mostly began by drawing two metals together as the O between them made way, or by making room for a lone pair on any Sn, Sb or Ge. It had no learned potential, hops or settling, so how fast its form arises is unknown, and charge 0 wasn't started from it. A hop moves an O or H by over 1.5 Å to another site, or changes what an H is bonded to. It keeps any trapped electrons at every minimum and saddle on its way, and in r²SCAN has a barrier back of at least 0.15 eV. Its barrier is r²SCAN's highest saddle over the start, with no zero-point energy or correction for images. Where it has several, those within 0.1 eV of that one were tested too, and some lower ones, as where its prefactor is large. Its rate adds the waiting time over any of them that lengthens the wait by a quarter or more in some method. An untested one may still be the slowest. A rate is along that one way, and counts no time in any minimum but the start. A hop's end may fall further. A single hop may be undone, so these aren't the activation energies of diffusion. A hop is a site's lowest of its sort in r²SCAN, even where the defect would sooner ionise. A site has no value where none of that sort was converged, and may have none where its search suggests a lower one, so those that have one needn't be typical. Nor has it one in a method in which the hop is shallow, with a filled level at its start or a counted saddle over the conduction edge or within 0.3 eV of it. Rates are from harmonic transition-state theory with quantum modes and no thermal expansion, times Skodje and Truhlar's tunnelling factor for a parabolic barrier. A prefactor is one saddle's rate divided by exp(−barrier/kT), so it includes the zero-point energy, which the barrier leaves out. Every method's rate has r²SCAN's prefactor, in which any other mode within 15 cm⁻¹ of zero counts as 15. Two sites of a cell that give the same values, as where they lead to one form, count once. The methods share their sites, so they can agree on a difference that is only the sites' scatter, and the margin is only about one standard error of a difference. A random sample of defects was repeated, across some tens of amorphous oxides of In or Sn with various other cations. Against the RPA at the same structures, 227 barriers differed by 14% of their mean in r²SCAN, 8% in HSE06, 7% in DD-PBE0 and 18% in HISS (root mean squares). On average r²SCAN's were 7% lower, and HISS's 7% higher. The following tests are of the same methods in amorphous In–Ga–Zn oxides, and not in this film. Converged again in cells eight times as large, in r²SCAN at the lower cutoff, 61 barriers moved by 0.10 eV (root mean square; 12% of their mean), and most where the defect rearranges the film widely. Nine more had saddles whose filled level lay over r²SCAN's conduction edge or within 0.3 eV of it, and at least four of those ionised. Even with their electrons kept at the defect, the nine fell by 25% on average (17% in HSE06 at those structures), and two by over 75%. Nothing that this method gives for defects in this film has been checked against measurements. Against six measured amorphous oxides with Sn or Mg, HSE06's gaps were on average 31% too narrow, and HISS's and DD-PBE0's 12 and 15% off (root mean squares). What follows is of the same method in oxides of In, Ga and Zn alone. We found no measurement of single hops in a film, or of H⁻'s, so only H⁺'s long-range diffusion was tested. For H⁺ in crystalline In₂O₃, HSE06's diffusivity at 450 °C was 6 times the measured one, within our bar of 30 times, but its activation energy was 44% (0.21 eV) too high, which misses our bar of 25%. In amorphous InGaZnO₄, HSE06's diffusivity (a geometric mean of eight cells) was off from four measured ones by a factor of 12 (from the logarithms' root mean square), within the bar of 30, being about 12 times too low at 100 °C and 19 times too high at 400. Its activation energy was 54% (0.44 eV) over the slope through those four, which misses the bar of 25%, and the other methods' were 46 to 68% over. The search was widened after the first comparison, in which HSE06 had a factor of 14 and 61%. The four are from one study, by way of a later paper's figure, of films rich in H whose ratio we took to be 1:1:1, and don't lie on one line: deuterium's slope up to 200 °C is 0.89 eV, and H's from 300 °C is 1.29. In crystalline ZnO, where we set no bar as measured slopes disagree, HSE06's diffusivity at 300 °C was about 85 times two measured ones, which traps may lower. Models of films' anneals and transistors' drift that were built on like calculations have missed their tests against measurements."}, {"for": ["In:Ga:Zn = 1:1:1, in cells of 168 atoms, cooled at 10 K/ps"], "about": "Plane-wave PAW DFT, in periodic amorphous cells of about 72 metal atoms that a learned potential quenched and r²SCAN relaxed. r²SCAN found the structures, and the hybrids are single points there. DD-PBE0 has 1/ε∞ of exact exchange, and HISS is a double range-separated hybrid. \"HSE06, relaxed\" is no single point, but has each structure converged again in HSE06. At each charge DFT relaxed starting structures about the site, and for a full shell that stayed there a learned potential proposed more. The lowest form at the site was taken, which needn't be the lowest in the cell. Where hops were searched, it then settled, step by step, into any lower minimum that it reaches with its electrons kept, either over less than 0.2 eV or, if that minimum is no hop away, by a way no higher than its lowest hop. Values are for the settled form unless they say otherwise. H was searched throughout one sphere, of radius 3.5 Å about an O, so its forms lie at different places. At +1 it's a hydroxyl. At −1 it was searched as H⁻ on metal, and separately as a hydroxyl beside two electrons that metals trap within 4.2 Å of the H, and a level takes the lower of those in each method unless it says otherwise. That second search mostly began by drawing two metals together as the O between them made way. It had no learned potential, hops or settling, so how fast its form arises is unknown, and charge 0 wasn't started from it. A hop moves an O or H by over 1.5 Å to another site, or changes what an H is bonded to. It keeps any trapped electrons at every minimum and saddle on its way, and in r²SCAN has a barrier back of at least 0.15 eV. Its barrier is r²SCAN's highest saddle over the start, with no zero-point energy or correction for images. Where it has several, those within 0.1 eV of that one were tested too, and some lower ones, as where its prefactor is large. Its rate adds the waiting time over any of them that lengthens the wait by a quarter or more in some method. An untested one may still be the slowest. A rate is along that one way, and counts no time in any minimum but the start. A hop's end may fall further. A single hop may be undone, so these aren't the activation energies of diffusion. A hop is a site's lowest of its sort in r²SCAN, even where the defect would sooner ionise. A site has no value where none of that sort was converged, and may have none where its search suggests a lower one, so those that have one needn't be typical. Nor has it one in a method in which the hop is shallow, with a filled level at its start or a counted saddle over the conduction edge or within 0.3 eV of it. Rates are from harmonic transition-state theory with quantum modes and no thermal expansion, times Skodje and Truhlar's tunnelling factor for a parabolic barrier. A prefactor is one saddle's rate divided by exp(−barrier/kT), so it includes the zero-point energy, which the barrier leaves out. Every method's rate has r²SCAN's prefactor, in which any other mode within 15 cm⁻¹ of zero counts as 15. Two sites of a cell that give the same values, as where they lead to one form, count once. The methods share their sites, so they can agree on a difference that is only the sites' scatter, and the margin is only about one standard error of a difference. Against the RPA at the same structures, 36 barriers of defects with H were on average 12% lower in r²SCAN, and 7 to 8% in HSE06 and DD-PBE0, while HISS's scattered by 12%. For 24 of bare vacancies, the root mean square difference was 5% in HSE06 and DD-PBE0, 10% in r²SCAN and 14% in HISS. Converged again in cells eight times as large, in r²SCAN at the lower cutoff, 61 barriers moved by 0.10 eV (root mean square; 12% of their mean), and most where the defect rearranges the film widely. Nine more had saddles whose filled level lay over r²SCAN's conduction edge or within 0.3 eV of it, and at least four of those ionised. Even with their electrons kept at the defect, the nine fell by 25% on average (17% in HSE06 at those structures), and two by over 75%. We found no measurement of single hops in a film, or of H⁻'s, so only H⁺'s long-range diffusion was tested. For H⁺ in crystalline In₂O₃, HSE06's diffusivity at 450 °C was 6 times the measured one, within our bar of 30 times, but its activation energy was 44% (0.21 eV) too high, which misses our bar of 25%. In amorphous InGaZnO₄, HSE06's diffusivity (a geometric mean of eight cells) was off from four measured ones by a factor of 12 (from the logarithms' root mean square), within the bar of 30, being about 12 times too low at 100 °C and 19 times too high at 400. Its activation energy was 54% (0.44 eV) over the slope through those four, which misses the bar of 25%, and the other methods' were 46 to 68% over. The search was widened after the first comparison, in which HSE06 had a factor of 14 and 61%. The four are from one study, by way of a later paper's figure, of films rich in H whose ratio we took to be 1:1:1, and don't lie on one line: deuterium's slope up to 200 °C is 0.89 eV, and H's from 300 °C is 1.29. In crystalline ZnO, where we set no bar as measured slopes disagree, HSE06's diffusivity at 300 °C was about 85 times two measured ones, which traps may lower. Models of films' anneals and transistors' drift that were built on like calculations have missed their tests against measurements."}], "members": [{"member": "In:Ga:Mg = 1:1:1, in cells of 154 atoms, cooled at 30 K/ps", "note": "Over 10 of 18 sites, with a standard error of about 1.20. In r²SCAN the hop is shallow at 3 of them, where a larger cell would probably lower its barrier.", "HSE06": 5.1, "DD-PBE0": 4.6, "HISS": 3.6, "HSE06, relaxed": 5.1}, {"member": "In:Ga:Zn = 1:1:1, in cells of 168 atoms, cooled at 10 K/ps", "note": "Over 20 of 64 sites, with a standard error of about 0.67. In r²SCAN the defect would probably ionise first at 3 of them, and the hop is shallow at 12 of them, where a larger cell would probably lower its barrier.", "HSE06": 4.8, "DD-PBE0": 4.6, "HISS": 3.6, "HSE06, relaxed": 4.9}, {"member": "In:Ga:Sn = 1:1:1, in cells of 152 atoms, cooled at 30 K/ps", "note": "Over 7 of 12 sites, with a standard error of about 1.19. In r²SCAN the defect would probably ionise first at 1 of them, and the hop is shallow at 4 of them, where a larger cell would probably lower its barrier.", "HSE06": 6.9, "DD-PBE0": 6.6, "HISS": 5.0, "HSE06, relaxed": 6.9}], "agreement": {"margin": 1.7, "all methods": {"on_each_member's_sign": {"agree": 3, "disagree": 0}, "on_each_pair's_order": {"agree": 0, "disagree": 0, "too_close_to_tell": 3}}, "DD-PBE0 against HSE06": {"on_each_member's_sign": {"agree": 3, "disagree": 0}, "on_each_pair's_order": {"agree": 2, "disagree": 0, "too_close_to_tell": 1}, "mean_difference": -0.333, "mean_absolute_difference_as_percent_of_the_mean_size": 6.0, "mean_absolute_difference_in_changes_between_members_as_percent_of_their_mean_size": null}, "HISS against HSE06": {"on_each_member's_sign": {"agree": 3, "disagree": 0}, "on_each_pair's_order": {"agree": 0, "disagree": 0, "too_close_to_tell": 3}, "mean_difference": -1.53, "mean_absolute_difference_as_percent_of_the_mean_size": 27.4, "mean_absolute_difference_in_changes_between_members_as_percent_of_their_mean_size": null}, "HSE06, relaxed against HSE06": {"on_each_member's_sign": {"agree": 3, "disagree": 0}, "on_each_pair's_order": {"agree": 2, "disagree": 0, "too_close_to_tell": 1}, "mean_difference": 0.0333, "mean_absolute_difference_as_percent_of_the_mean_size": 0.6, "mean_absolute_difference_in_changes_between_members_as_percent_of_their_mean_size": null}}}]}